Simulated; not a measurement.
{"material": "Re in Ru at 800 K", "family": "solutes at the grain boundaries of liners, plugs and other chip metals", "design": {"metal": "Ru", "solute": "Re", "kelvin": 800}, "subject": "A solute's segregation to high-angle grain boundaries of a metal", "method": "The DFT code: r²SCAN with PAW at 420 eV and Gaussian smearing of 0.2 eV, extrapolated to none, with spin where the host is Co, and a starting spin on solutes that may keep one. One solute lies in a crystal of 96 to 128 atoms, or at one of three high-angle boundaries in a periodic bicrystal of 80 to 112. The learned potential PET-OMat (or PET-MAD, for Ti, and for O and F in Co, Mo and W) picks up to four sites at each, and DFT relaxes them. The boundaries' widths, the harmonic vibrations and the thermal expansion come from such a potential. White and Coghlan's isotherm combines the sites. Each energy is corrected, from DFT's stress, for the strain that the cell would release if the grain could swell or the boundary widen. The boundary's stiffness is the potential's.", "check_against_measurements": {"summary": "No usable free energy of one solute was found measured in any of these metals, so the checks are on others. On fourteen pairs in Cu, Ni, Al, Pt and Nb, the change between two solutes was 0.28 eV off, against 0.46 for predicting no change, and on ten in Fe it was 0.55 against 0.35, mostly since P and S were 1.1 and 0.7 eV too strong, with nearly every large change in the right direction. The measured values were about 0.6 of ours, so the error grows with the strength. Four pairs in hcp metals were checked, which is too few for a verdict. Ca and Y in Mg (−0.37 and −0.25 eV) were near the −0.32 and −0.27 that we derived from single boundaries' profiles (Mouhib 2024, whose own value from the peak is about −0.16, and Robson 2016). Co and Cr in Zr were too strong by 1.2 and 0.5 eV, against tracer diffusion's −0.07 and 0 (Corvalán Moya 2007), and the cause is unchecked. In an as-grown Ru film, which needn't be at equilibrium, one impurity that segregates in our calculation wasn't enriched at the boundaries (Wang and co-workers). Nothing checks the deepest site or the added volume, and the clean boundaries' energies, which the reports print, failed a check against hot metals, by threefold in W and Mo.", "properties": {"free energy of segregation to the boundaries": {"bar": "unchecked", "least_change_taken_as_resolved": "0.7 eV"}}, "failed": {"a clean boundary's energy": "an error in a change of 0.60 in the logarithm, against a bar of 0.30 and 0.50 for predicting no change"}}, "limits": "Three ordered boundaries stand for a polycrystal's. The sites fill independently, so solutes neither attract nor repel one another, beyond their own images 5 to 10 Å away. Whether the solute would dissolve or precipitate isn't tested. A site is set aside if the boundary rebuilds around it and stays so without the solute. In the small cell one grain can slide about 1 Å towards a solute. Such sites are kept, and their number is rough. A solute with no preference comes out near −0.05 eV, since the sites that are counted can make several monolayers. The boundaries in Ti, hcp Co and Au include twins or other boundaries of low energy, since some that are more general rebuild in the potential. r²SCAN in the DFT code gives hcp Co a fault of −75 mJ/m², against a measured 27 (Korner 1983), and magnetises Pd, which is held nonmagnetic here. The causes are unchecked. A solute with spin starts from one state in each cell, and no lower one is sought. In test cells of non-magnetic metals, of which only Cu's had a grain boundary, other starts lowered none by more than 0.13 eV, except Co in Au (0.7 eV). At the twist boundaries of Ti and hcp Co, the k-mesh lacks some of the cell's symmetry along its long axis, which the DFT code may warn of. The effect wasn't measured.", "values": [{"property": "volume that one dissolved atom adds", "value": 1.091, "unit": "Å³"}, {"property": "free energy of segregation to the boundaries", "value": -0.053, "unit": "eV"}, {"property": "segregation energy at the deepest site that was calculated", "value": -0.05, "unit": "eV"}], "free_energy_of_segregation_eV_by_kelvin": {"400": -0.026, "500": -0.032, "600": -0.039, "700": -0.046, "800": -0.053, "900": -0.06}, "report": "Ru is hcp here, with a = 2.704 Å, c = 4.262 Å and a bulk modulus of 339 GPa.\nIn the grain, Re (in place of one Ru, 12 neighbours at 2.64–2.71 Å and the next at 3.78) changes the volume by +1.09 Å³, or +8% of one Ru atom's. The learned potential PET-OMat relaxed that cell, and r²SCAN relaxed it further.\nThe energy to move one Re from the grain to each site, without vibrations, so that a negative one attracts it. The learned potential PET-OMat picked and first relaxed these sites, and r²SCAN in the DFT code relaxed them further wherever its forces asked for that. A site's number names a place in that clean boundary, and is the same for every solute in this metal. Its count can take in other sites that are nearly alike.\n  Σ7(21-30) tilt, clean 1.90 J/m² at 0 K:\n    +0.03 eV, counted as 13.1 sites/nm² (in place of one Ru, 0.0 Å from site 5, 12 neighbours at 2.59–3.11 Å and the next at 3.64)\n    +0.03 eV, counted as 13.1 sites/nm² (in place of one Ru, 0.0 Å from site 8, with like sites only 2.66 Å apart, 12 neighbours at 2.63–2.73 Å and the next at 3.63)\n    +0.05 eV, counted as 6.6 sites/nm² (in place of one Ru, 0.0 Å from site 7, 12 neighbours at 2.61–2.74 Å and the next at 3.72)\n  (11-22) twin, clean 0.77 J/m² at 0 K:\n    -0.01 eV, counted as 25.4 sites/nm² (in place of one Ru, 0.0 Å from site 2, with like sites only 2.65 Å apart, 12 neighbours at 2.60–2.74 Å and the next at 3.74)\n    +0.00 eV, counted as 8.5 sites/nm² (in place of one Ru, 0.0 Å from site 3, with like sites only 2.65 Å apart, 12 neighbours at 2.66–2.77 Å and the next at 3.81)\n    +0.00 eV, counted as 16.9 sites/nm² (in place of one Ru, 0.0 Å from site 4, with like sites only 2.63 Å apart, 12 neighbours at 2.63–2.73 Å and the next at 3.75)\n  Σ7(0001) twist, clean 1.19 J/m² at 0 K:\n    -0.05 eV, counted as 4.5 sites/nm² (in place of one Ru, 0.2 Å from site 16, with like sites only 2.69 Å apart, 12 neighbours at 2.60–2.71 Å and the next at 3.71)\n    +0.00 eV, counted as 9.0 sites/nm² (in place of one Ru, with the grains slid, 11 neighbours at 2.62–2.75 Å and the next at 3.13)\n    +0.01 eV, counted as 4.5 sites/nm² (in place of one Ru, with the grains slid, 11 neighbours at 2.62–2.75 Å and the next at 3.13)\nTo the three boundaries together, at 800 K and a quarter of a monolayer, the free energy of segregation is -0.05 eV. It would be -0.06 without the vibrations and thermal expansion, which are the learned potential's, on the structures that it relaxed.", "cells": [{"cell": "clean grain", "k_mesh": [5, 5, 5], "energy_eV": -565507.420461315, "stress_GPa": [[-0.1759, 0.0, -0.0], [0.0, -0.1759, -0.0], [-0.0, -0.0, -0.1115]], "total_site_moment_bohr_magnetons": 0.0, "start_made_by": "the ideal lattice", "start_angstrom": {"symbols": ["Ru", "Ru", "Ru", "Ru", "Ru", "Ru", "Ru", "Ru", "Ru", "Ru", "Ru", "Ru", "Ru", "Ru", "Ru", "Ru", "Ru", "Ru", "Ru", "Ru", "Ru", "Ru", "Ru", "Ru", "Ru", "Ru", "Ru", "Ru", "Ru", "Ru", "Ru", "Ru", "Ru", "Ru", "Ru", "Ru", "Ru", "Ru", "Ru", "Ru", "Ru", "Ru", "Ru", "Ru", "Ru", "Ru", "Ru", "Ru", "Ru", "Ru", "Ru", "Ru", "Ru", "Ru", "Ru", "Ru", "Ru", "Ru", "Ru", "Ru", "Ru", "Ru", "Ru", "Ru", "Ru", "Ru", "Ru", "Ru", "Ru", "Ru", "Ru", "Ru", "Ru", "Ru", "Ru", "Ru", "Ru", "Ru", "Ru", "Ru", "Ru", "Ru", "Ru", "Ru", "Ru", "Ru", "Ru", "Ru", "Ru", "Ru", "Ru", "Ru", "Ru", "Ru", "Ru", "Ru"], "cell": [[10.8148, 0.0, 0.0], [-5.4074, 9.365892, 0.0], [0.0, 0.0, 12.7848]], "positions": [[0.0, 0.0, 0.0], [0.0, 1.560982, 2.1308], [0.0, 0.0, 4.2616], [0.0, 1.560982, 6.3924], [0.0, 0.0, 8.5232], [0.0, 1.560982, 10.654], [-1.35185, 2.341473, 0.0], [-1.35185, 3.902455, 2.1308], [-1.35185, 2.341473, 4.2616], [-1.35185, 3.902455, 6.3924], [-1.35185, 2.341473, 8.5232], [-1.35185, 3.902455, 10.654], [-2.7037, 4.682946, 0.0], [-2.7037, 6.243928, 2.1308], [-2.7037, 4.682946, 4.2616], [-2.7037, 6.243928, 6.3924], [-2.7037, 4.682946, 8.5232], [-2.7037, 6.243928, 10.654], [-4.05555, 7.024419, 0.0], [-4.05555, 8.585401, 2.1308], [-4.05555, 7.024419, 4.2616], [-4.05555, 8.585401, 6.3924], [-4.05555, 7.024419, 8.5232], [-4.05555, 8.585401, 10.654], [2.7037, 0.0, 0.0], [2.7037, 1.560982, 2.1308], [2.7037, 0.0, 4.2616], [2.7037, 1.560982, 6.3924], [2.7037, 0.0, 8.5232], [2.7037, 1.560982, 10.654], [1.35185, 2.341473, 0.0], [1.35185, 3.902455, 2.1308], [1.35185, 2.341473, 4.2616], [1.35185, 3.902455, 6.3924], [1.35185, 2.341473, 8.5232], [1.35185, 3.902455, 10.654], [0.0, 4.682946, 0.0], [0.0, 6.243928, 2.1308], [0.0, 4.682946, 4.2616], [0.0, 6.243928, 6.3924], [0.0, 4.682946, 8.5232], [0.0, 6.243928, 10.654], [-1.35185, 7.024419, 0.0], [-1.35185, 8.585401, 2.1308], [-1.35185, 7.024419, 4.2616], [-1.35185, 8.585401, 6.3924], [-1.35185, 7.024419, 8.5232], [-1.35185, 8.585401, 10.654], [5.4074, 0.0, 0.0], [5.4074, 1.560982, 2.1308], [5.4074, 0.0, 4.2616], [5.4074, 1.560982, 6.3924], [5.4074, 0.0, 8.5232], [5.4074, 1.560982, 10.654], [4.05555, 2.341473, 0.0], [4.05555, 3.902455, 2.1308], [4.05555, 2.341473, 4.2616], [4.05555, 3.902455, 6.3924], [4.05555, 2.341473, 8.5232], [4.05555, 3.902455, 10.654], [2.7037, 4.682946, 0.0], [2.7037, 6.243928, 2.1308], [2.7037, 4.682946, 4.2616], [2.7037, 6.243928, 6.3924], [2.7037, 4.682946, 8.5232], [2.7037, 6.243928, 10.654], [1.35185, 7.024419, 0.0], [1.35185, 8.585401, 2.1308], [1.35185, 7.024419, 4.2616], [1.35185, 8.585401, 6.3924], [1.35185, 7.024419, 8.5232], [1.35185, 8.585401, 10.654], [8.1111, 0.0, 0.0], [8.1111, 1.560982, 2.1308], [8.1111, 0.0, 4.2616], [8.1111, 1.560982, 6.3924], [8.1111, 0.0, 8.5232], [8.1111, 1.560982, 10.654], [6.75925, 2.341473, 0.0], [6.75925, 3.902455, 2.1308], [6.75925, 2.341473, 4.2616], [6.75925, 3.902455, 6.3924], [6.75925, 2.341473, 8.5232], [6.75925, 3.902455, 10.654], [5.4074, 4.682946, 0.0], [5.4074, 6.243928, 2.1308], [5.4074, 4.682946, 4.2616], [5.4074, 6.243928, 6.3924], [5.4074, 4.682946, 8.5232], [5.4074, 6.243928, 10.654], [4.05555, 7.024419, 0.0], [4.05555, 8.585401, 2.1308], [4.05555, 7.024419, 4.2616], [4.05555, 8.585401, 6.3924], [4.05555, 7.024419, 8.5232], [4.05555, 8.585401, 10.654]]}, "relaxed_by_dft_angstrom": {"symbols": ["Ru", "Ru", "Ru", "Ru", "Ru", "Ru", "Ru", "Ru", "Ru", "Ru", "Ru", "Ru", "Ru", "Ru", "Ru", "Ru", "Ru", "Ru", "Ru", "Ru", "Ru", "Ru", "Ru", "Ru", "Ru", "Ru", "Ru", "Ru", "Ru", "Ru", "Ru", "Ru", "Ru", "Ru", "Ru", "Ru", "Ru", "Ru", "Ru", "Ru", "Ru", "Ru", "Ru", "Ru", "Ru", "Ru", "Ru", "Ru", "Ru", "Ru", "Ru", "Ru", "Ru", "Ru", "Ru", "Ru", "Ru", "Ru", "Ru", "Ru", "Ru", "Ru", "Ru", "Ru", "Ru", "Ru", "Ru", "Ru", "Ru", "Ru", "Ru", "Ru", "Ru", "Ru", "Ru", "Ru", "Ru", "Ru", "Ru", "Ru", "Ru", "Ru", "Ru", "Ru", "Ru", "Ru", "Ru", "Ru", "Ru", "Ru", "Ru", "Ru", "Ru", "Ru", "Ru", "Ru"], "cell": [[10.8148, 0.0, 0.0], [-5.4074, 9.365892, 0.0], [0.0, 0.0, 12.7848]], "positions": [[-0.0, -0.0, -0.0], [0.0, 1.560982, 2.1308], [-0.0, -0.0, 4.2616], [0.0, 1.560982, 6.3924], [-0.0, -0.0, 8.5232], [0.0, 1.560982, 10.654], [-1.35185, 2.341473, -0.0], [-1.35185, 3.902455, 2.1308], [-1.35185, 2.341473, 4.2616], [-1.35185, 3.902455, 6.3924], [-1.35185, 2.341473, 8.5232], [-1.35185, 3.902455, 10.654], [-2.7037, 4.682946, -0.0], [-2.7037, 6.243928, 2.1308], [-2.7037, 4.682946, 4.2616], [-2.7037, 6.243928, 6.3924], [-2.7037, 4.682946, 8.5232], [-2.7037, 6.243928, 10.654], [-4.05555, 7.024419, -0.0], [-4.05555, 8.585401, 2.1308], [-4.05555, 7.024419, 4.2616], [-4.05555, 8.585401, 6.3924], [-4.05555, 7.024419, 8.5232], [-4.05555, 8.585401, 10.654], [2.7037, -0.0, -0.0], [2.7037, 1.560982, 2.1308], [2.7037, -0.0, 4.2616], [2.7037, 1.560982, 6.3924], [2.7037, -0.0, 8.5232], [2.7037, 1.560982, 10.654], [1.35185, 2.341473, -0.0], [1.35185, 3.902455, 2.1308], [1.35185, 2.341473, 4.2616], [1.35185, 3.902455, 6.3924], [1.35185, 2.341473, 8.5232], [1.35185, 3.902455, 10.654], [-0.0, 4.682946, -0.0], [0.0, 6.243928, 2.1308], [-0.0, 4.682946, 4.2616], [0.0, 6.243928, 6.3924], [-0.0, 4.682946, 8.5232], [0.0, 6.243928, 10.654], [-1.35185, 7.024419, -0.0], [-1.35185, 8.585401, 2.1308], [-1.35185, 7.024419, 4.2616], [-1.35185, 8.585401, 6.3924], [-1.35185, 7.024419, 8.5232], [-1.35185, 8.585401, 10.654], [5.4074, -0.0, -0.0], [5.4074, 1.560982, 2.1308], [5.4074, -0.0, 4.2616], [5.4074, 1.560982, 6.3924], [5.4074, -0.0, 8.5232], [5.4074, 1.560982, 10.654], [4.05555, 2.341473, -0.0], [4.05555, 3.902455, 2.1308], [4.05555, 2.341473, 4.2616], [4.05555, 3.902455, 6.3924], [4.05555, 2.341473, 8.5232], [4.05555, 3.902455, 10.654], [2.7037, 4.682946, -0.0], [2.7037, 6.243928, 2.1308], [2.7037, 4.682946, 4.2616], [2.7037, 6.243928, 6.3924], [2.7037, 4.682946, 8.5232], [2.7037, 6.243928, 10.654], [1.35185, 7.024419, -0.0], [1.35185, 8.585401, 2.1308], [1.35185, 7.024419, 4.2616], [1.35185, 8.585401, 6.3924], [1.35185, 7.024419, 8.5232], [1.35185, 8.585401, 10.654], [8.1111, -0.0, -0.0], [8.1111, 1.560982, 2.1308], [8.1111, -0.0, 4.2616], [8.1111, 1.560982, 6.3924], [8.1111, -0.0, 8.5232], [8.1111, 1.560982, 10.654], [6.75925, 2.341473, -0.0], [6.75925, 3.902455, 2.1308], [6.75925, 2.341473, 4.2616], [6.75925, 3.902455, 6.3924], [6.75925, 2.341473, 8.5232], [6.75925, 3.902455, 10.654], [5.4074, 4.682946, -0.0], [5.4074, 6.243928, 2.1308], [5.4074, 4.682946, 4.2616], [5.4074, 6.243928, 6.3924], [5.4074, 4.682946, 8.5232], [5.4074, 6.243928, 10.654], [4.05555, 7.024419, -0.0], [4.05555, 8.585401, 2.1308], [4.05555, 7.024419, 4.2616], [4.05555, 8.585401, 6.3924], [4.05555, 7.024419, 8.5232], [4.05555, 8.585401, 10.654]]}}, {"cell": "grain with one Re", "site": "in place of one Ru, 12 neighbours at 2.64–2.71 Å and the next at 3.78", "energy_from_the_grain_eV": 0.0, "k_mesh": [5, 5, 5], "energy_eV": -570497.8379149672, "stress_GPa": [[-0.4469, -0.0, -0.0], [-0.0, -0.4469, -0.0], [-0.0, -0.0, -0.4259]], "total_site_moment_bohr_magnetons": 0.0, "start_made_by": "relaxation in the learned potential PET-OMat", "start_angstrom": {"symbols": ["Re", "Ru", "Ru", "Ru", "Ru", "Ru", "Ru", "Ru", "Ru", "Ru", "Ru", "Ru", "Ru", "Ru", "Ru", "Ru", "Ru", "Ru", "Ru", "Ru", "Ru", "Ru", "Ru", "Ru", "Ru", "Ru", "Ru", "Ru", "Ru", "Ru", "Ru", "Ru", "Ru", "Ru", "Ru", "Ru", "Ru", "Ru", "Ru", "Ru", "Ru", "Ru", "Ru", "Ru", "Ru", "Ru", "Ru", "Ru", "Ru", "Ru", "Ru", "Ru", "Ru", "Ru", "Ru", "Ru", "Ru", "Ru", "Ru", "Ru", "Ru", "Ru", "Ru", "Ru", "Ru", "Ru", "Ru", "Ru", "Ru", "Ru", "Ru", "Ru", "Ru", "Ru", "Ru", "Ru", "Ru", "Ru", "Ru", "Ru", "Ru", "Ru", "Ru", "Ru", "Ru", "Ru", "Ru", "Ru", "Ru", "Ru", "Ru", "Ru", "Ru", "Ru", "Ru", "Ru"], "cell": [[10.8148, 0.0, 0.0], [-5.4074, 9.365892, 0.0], [0.0, 0.0, 12.7848]], "positions": [[0.000944, 0.003896, 0.004883], [0.000944, 1.568941, 2.136352], [0.000944, 0.003896, 4.26192], [0.000944, 1.563107, 6.397283], [0.000944, 0.003896, 8.532646], [0.000944, 1.568941, 10.658214], [-1.357865, 2.345737, 0.004883], [-1.350819, 3.905364, 2.136817], [-1.352879, 2.345822, 4.271051], [-1.351186, 3.907554, 6.397283], [-1.352879, 2.345822, 8.523515], [-1.350819, 3.905364, 10.657749], [-2.702119, 4.68721, 0.004883], [-2.703567, 6.248393, 2.136817], [-2.702662, 4.686897, 4.26591], [-2.701854, 6.24698, 6.397283], [-2.702662, 4.686897, 8.528656], [-2.703567, 6.248393, 10.657749], [-4.057767, 7.022105, 0.004883], [-4.051087, 8.587266, 2.136352], [-4.055201, 7.02638, 4.271051], [-4.05614, 8.590183, 6.397283], [-4.055201, 7.02638, 8.523515], [-4.051087, 8.587266, 10.658214], [2.708442, 0.00974, 0.004883], [2.706588, 1.566001, 2.139882], [2.706022, 0.005379, 4.271051], [2.70506, 1.565119, 6.397283], [2.706022, 0.005379, 8.523515], [2.706588, 1.566001, 10.654684], [1.359754, 2.345737, 0.004883], [1.352707, 3.905364, 2.136817], [1.354767, 2.345822, 4.271051], [1.353075, 3.907554, 6.397283], [1.354767, 2.345822, 8.523515], [1.352707, 3.905364, 10.657749], [0.000944, 4.685338, 0.004883], [0.000944, 6.247824, 2.13489], [0.000944, 4.6872, 4.267454], [0.000944, 6.247824, 6.397283], [0.000944, 4.6872, 8.527112], [0.000944, 6.247824, 10.659676], [-1.352209, 7.029068, 0.004883], [-1.351804, 8.589716, 2.136817], [-1.350596, 7.028137, 4.267454], [-1.349724, 8.588939, 6.397283], [-1.350596, 7.028137, 8.527112], [-1.351804, 8.589716, 10.657749], [5.408344, 0.003161, 0.004883], [5.408344, 1.564996, 2.135111], [5.408344, 0.003787, 4.26591], [5.408344, 1.564738, 6.397283], [5.408344, 0.003787, 8.528656], [5.408344, 1.564996, 10.659455], [4.054972, 2.34449, 0.004883], [4.056596, 3.906292, 2.135111], [4.057279, 2.345823, 4.267122], [4.056373, 3.906421, 6.397283], [4.057279, 2.345823, 8.527444], [4.056596, 3.906292, 10.659455], [2.704007, 4.68721, 0.004883], [2.705456, 6.248393, 2.136817], [2.70455, 4.686897, 4.26591], [2.703742, 6.24698, 6.397283], [2.70455, 4.686897, 8.528656], [2.705456, 6.248393, 10.657749], [1.354097, 7.029068, 0.004883], [1.353693, 8.589716, 2.136817], [1.352485, 7.028137, 4.267454], [1.351612, 8.588939, 6.397283], [1.352485, 7.028137, 8.527112], [1.353693, 8.589716, 10.657749], [8.108246, 0.00974, 0.004883], [8.1101, 1.566001, 2.139882], [8.110666, 0.005379, 4.271051], [8.111628, 1.565119, 6.397283], [8.110666, 0.005379, 8.523515], [8.1101, 1.566001, 10.654684], [6.761716, 2.34449, 0.004883], [6.760092, 3.906292, 2.135111], [6.759409, 2.345823, 4.267122], [6.760316, 3.906421, 6.397283], [6.759409, 2.345823, 8.527444], [6.760092, 3.906292, 10.659455], [5.408344, 4.6886, 0.004883], [5.408344, 6.245579, 2.139882], [5.408344, 4.685936, 4.267122], [5.408344, 6.247344, 6.397283], [5.408344, 4.685936, 8.527444], [5.408344, 6.245579, 10.654684], [4.059656, 7.022105, 0.004883], [4.052975, 8.587266, 2.136352], [4.057089, 7.02638, 4.271051], [4.058029, 8.590183, 6.397283], [4.057089, 7.02638, 8.523515], [4.052975, 8.587266, 10.658214]]}, "relaxed_by_dft_angstrom": {"symbols": ["Re", "Ru", "Ru", "Ru", "Ru", "Ru", "Ru", "Ru", "Ru", "Ru", "Ru", "Ru", "Ru", "Ru", "Ru", "Ru", "Ru", "Ru", "Ru", "Ru", "Ru", "Ru", "Ru", "Ru", "Ru", "Ru", "Ru", "Ru", "Ru", "Ru", "Ru", "Ru", "Ru", "Ru", "Ru", "Ru", "Ru", "Ru", "Ru", "Ru", "Ru", "Ru", "Ru", "Ru", "Ru", "Ru", "Ru", "Ru", "Ru", "Ru", "Ru", "Ru", "Ru", "Ru", "Ru", "Ru", "Ru", "Ru", "Ru", "Ru", "Ru", "Ru", "Ru", "Ru", "Ru", "Ru", "Ru", "Ru", "Ru", "Ru", "Ru", "Ru", "Ru", "Ru", "Ru", "Ru", "Ru", "Ru", "Ru", "Ru", "Ru", "Ru", "Ru", "Ru", "Ru", "Ru", "Ru", "Ru", "Ru", "Ru", "Ru", "Ru", "Ru", "Ru", "Ru", "Ru"], "cell": [[10.8148, 0.0, 0.0], [-5.4074, 9.365892, 0.0], [0.0, 0.0, 12.7848]], "positions": [[0.000944, 0.003896, 0.004883], [0.000944, 1.568321, 2.132984], [0.000944, 0.003896, 4.263115], [0.000944, 1.564619, 6.397283], [0.000944, 0.003896, 8.531451], [0.000944, 1.568321, 10.661582], [-1.358426, 2.346301, 0.004883], [-1.350417, 3.905373, 2.13706], [-1.354524, 2.344687, 4.270815], [-1.351322, 3.907803, 6.397283], [-1.354524, 2.344687, 8.523751], [-1.350417, 3.905373, 10.657506], [-2.701776, 4.687408, 0.004883], [-2.703359, 6.248737, 2.13706], [-2.702779, 4.686829, 4.267222], [-2.701706, 6.246738, 6.397283], [-2.702779, 4.686829, 8.527344], [-2.703359, 6.248737, 10.657506], [-4.057559, 7.021337, 0.004883], [-4.051624, 8.587576, 2.132984], [-4.057006, 7.025523, 4.270815], [-4.05483, 8.589427, 6.397283], [-4.057006, 7.025523, 8.523751], [-4.051624, 8.587576, 10.661582], [2.709211, 0.009943, 0.004883], [2.705114, 1.56515, 2.138088], [2.705862, 0.007371, 4.270815], [2.704443, 1.564762, 6.397283], [2.705862, 0.007371, 8.523751], [2.705114, 1.56515, 10.656478], [1.360314, 2.346301, 0.004883], [1.352305, 3.905373, 2.13706], [1.356412, 2.344687, 4.270815], [1.35321, 3.907803, 6.397283], [1.356412, 2.344687, 8.523751], [1.352305, 3.905373, 10.657506], [0.000944, 4.685536, 0.004883], [0.000944, 6.247824, 2.134579], [0.000944, 4.687441, 4.26701], [0.000944, 6.247824, 6.397283], [0.000944, 4.687441, 8.527556], [0.000944, 6.247824, 10.659987], [-1.352037, 7.028969, 0.004883], [-1.351997, 8.589363, 2.13706], [-1.350388, 7.028016, 4.26701], [-1.34944, 8.588931, 6.397283], [-1.350388, 7.028016, 8.527556], [-1.351997, 8.589363, 10.657506], [5.408344, 0.002765, 0.004883], [5.408344, 1.564368, 2.134688], [5.408344, 0.003923, 4.267222], [5.408344, 1.565058, 6.397283], [5.408344, 0.003923, 8.527344], [5.408344, 1.564368, 10.659878], [4.054683, 2.344324, 0.004883], [4.056052, 3.906606, 2.134688], [4.057084, 2.34571, 4.266184], [4.056649, 3.906262, 6.397283], [4.057084, 2.34571, 8.528382], [4.056052, 3.906606, 10.659878], [2.703664, 4.687408, 0.004883], [2.705247, 6.248737, 2.13706], [2.704667, 4.686829, 4.267222], [2.703595, 6.246738, 6.397283], [2.704667, 4.686829, 8.527344], [2.705247, 6.248737, 10.657506], [1.353926, 7.028969, 0.004883], [1.353886, 8.589363, 2.13706], [1.352276, 7.028016, 4.26701], [1.351329, 8.588931, 6.397283], [1.352276, 7.028016, 8.527556], [1.353886, 8.589363, 10.657506], [8.107477, 0.009943, 0.004883], [8.111574, 1.56515, 2.138088], [8.110826, 0.007371, 4.270815], [8.112245, 1.564762, 6.397283], [8.110826, 0.007371, 8.523751], [8.111574, 1.56515, 10.656478], [6.762005, 2.344324, 0.004883], [6.760636, 3.906606, 2.134688], [6.759604, 2.34571, 4.266184], [6.760039, 3.906262, 6.397283], [6.759604, 2.34571, 8.528382], [6.760636, 3.906606, 10.659878], [5.408344, 4.688933, 0.004883], [5.408344, 6.247282, 2.138088], [5.408344, 4.686161, 4.266184], [5.408344, 6.248056, 6.397283], [5.408344, 4.686161, 8.528382], [5.408344, 6.247282, 10.656478], [4.059447, 7.021337, 0.004883], [4.053512, 8.587576, 2.132984], [4.058894, 7.025523, 4.270815], [4.056718, 8.589427, 6.397283], [4.058894, 7.025523, 8.523751], [4.053512, 8.587576, 10.661582]]}}, {"cell": "clean Σ7(21-30) tilt boundary", "k_mesh": [4, 5, 2], "energy_eV": -518367.3519199305, "stress_GPa": [[-1.9468, 0.0, -0.1943], [0.0, -1.3993, 0.0], [-0.1943, 0.0, 0.2941]], "total_site_moment_bohr_magnetons": 0.0, "start_made_by": "relaxation in the learned potential PET-OMat", "start_angstrom": {"symbols": ["Ru", "Ru", "Ru", "Ru", "Ru", "Ru", "Ru", "Ru", "Ru", "Ru", "Ru", "Ru", "Ru", "Ru", "Ru", "Ru", "Ru", "Ru", "Ru", "Ru", "Ru", "Ru", "Ru", "Ru", "Ru", "Ru", "Ru", "Ru", "Ru", "Ru", "Ru", "Ru", "Ru", "Ru", "Ru", "Ru", "Ru", "Ru", "Ru", "Ru", "Ru", "Ru", "Ru", "Ru", "Ru", "Ru", "Ru", "Ru", "Ru", "Ru", "Ru", "Ru", "Ru", "Ru", "Ru", "Ru", "Ru", "Ru", "Ru", "Ru", "Ru", "Ru", "Ru", "Ru", "Ru", "Ru", "Ru", "Ru", "Ru", "Ru", "Ru", "Ru", "Ru", "Ru", "Ru", "Ru", "Ru", "Ru", "Ru", "Ru", "Ru", "Ru", "Ru", "Ru", "Ru", "Ru", "Ru", "Ru"], "cell": [[8.5232, 0.0, 0.0], [0.0, 7.153318, 0.0], [1.70464, 0.0, 19.963102]], "positions": [[2.776011, 2.467743, 15.39918], [4.81435, 0.773659, 15.719902], [2.808859, 4.809463, 16.422258], [4.910156, 3.308868, 16.615351], [2.728512, 0.270566, 17.133561], [4.891483, 5.930057, 17.470215], [2.756211, 2.788362, 18.078582], [4.881137, 1.284975, 18.338855], [2.767071, 5.379304, 18.95498], [4.892705, 3.832356, 19.229319], [2.755168, 0.773532, 19.828741], [3.191268, 6.391709, 0.158224], [1.053731, 3.332886, 0.757645], [3.179365, 1.785938, 1.031984], [1.065299, 5.880266, 1.648109], [3.190225, 4.376879, 1.908382], [1.054953, 1.235184, 2.516749], [3.217925, 6.894676, 2.853404], [1.03628, 3.856374, 3.371614], [3.137577, 2.355778, 3.564706], [1.132086, 6.391582, 4.267062], [3.170425, 4.697498, 4.587784], [1.891945, 6.044402, 14.569336], [4.115206, 4.350318, 14.248614], [1.859097, 1.232805, 13.546257], [4.0194, 6.885527, 13.353165], [1.939445, 3.847225, 12.834955], [4.038073, 2.353398, 12.4983], [1.911745, 6.365021, 11.889934], [4.048419, 4.861634, 11.62966], [1.900885, 1.802645, 11.013536], [4.036851, 0.255697, 10.739197], [1.912788, 4.350191, 10.139775], [4.033648, 2.81505, 9.847189], [1.909585, 6.909545, 9.247768], [4.045551, 5.362597, 8.973429], [1.898017, 2.303607, 8.357304], [4.034691, 0.800221, 8.097031], [1.908363, 4.811843, 7.488664], [4.006992, 3.318017, 7.15201], [1.927036, 0.279715, 6.6338], [4.087339, 5.932437, 6.440707], [1.83123, 2.814923, 5.738351], [4.054491, 1.120839, 5.417629], [7.037611, 2.467743, 15.39918], [9.07595, 0.773659, 15.719902], [7.070459, 4.809463, 16.422258], [9.171756, 3.308868, 16.615351], [6.990112, 0.270566, 17.133561], [9.153083, 5.930057, 17.470215], [7.017811, 2.788362, 18.078582], [9.142737, 1.284975, 18.338855], [7.028671, 5.379304, 18.95498], [9.154305, 3.832356, 19.229319], [7.016768, 0.773532, 19.828741], [7.452868, 6.391709, 0.158224], [5.315331, 3.332886, 0.757645], [7.440965, 1.785938, 1.031984], [5.326899, 5.880266, 1.648109], [7.451825, 4.376879, 1.908382], [5.316553, 1.235184, 2.516749], [7.479525, 6.894676, 2.853404], [5.29788, 3.856374, 3.371614], [7.399177, 2.355778, 3.564706], [5.393686, 6.391582, 4.267062], [7.432025, 4.697498, 4.587784], [6.153545, 6.044402, 14.569336], [8.376806, 4.350318, 14.248614], [6.120697, 1.232805, 13.546257], [8.281, 6.885527, 13.353165], [6.201045, 3.847225, 12.834955], [8.299673, 2.353398, 12.4983], [6.173345, 6.365021, 11.889934], [8.310019, 4.861634, 11.62966], [6.162485, 1.802645, 11.013536], [8.298451, 0.255697, 10.739197], [6.174388, 4.350191, 10.139775], [8.295248, 2.81505, 9.847189], [6.171185, 6.909545, 9.247768], [8.307151, 5.362597, 8.973429], [6.159617, 2.303607, 8.357304], [8.296291, 0.800221, 8.097031], [6.169963, 4.811843, 7.488664], [8.268592, 3.318017, 7.15201], [6.188636, 0.279715, 6.6338], [8.348939, 5.932437, 6.440707], [6.09283, 2.814923, 5.738351], [8.316091, 1.120839, 5.417629]]}, "relaxed_by_dft_angstrom": {"symbols": ["Ru", "Ru", "Ru", "Ru", "Ru", "Ru", "Ru", "Ru", "Ru", "Ru", "Ru", "Ru", "Ru", "Ru", "Ru", "Ru", "Ru", "Ru", "Ru", "Ru", "Ru", "Ru", "Ru", "Ru", "Ru", "Ru", "Ru", "Ru", "Ru", "Ru", "Ru", "Ru", "Ru", "Ru", "Ru", "Ru", "Ru", "Ru", "Ru", "Ru", "Ru", "Ru", "Ru", "Ru", "Ru", "Ru", "Ru", "Ru", "Ru", "Ru", "Ru", "Ru", "Ru", "Ru", "Ru", "Ru", "Ru", "Ru", "Ru", "Ru", "Ru", "Ru", "Ru", "Ru", "Ru", "Ru", "Ru", "Ru", "Ru", "Ru", "Ru", "Ru", "Ru", "Ru", "Ru", "Ru", "Ru", "Ru", "Ru", "Ru", "Ru", "Ru", "Ru", "Ru", "Ru", "Ru", "Ru", "Ru"], "cell": [[8.5232, 0.0, 0.0], [0.0, 7.153318, 0.0], [1.70464, 0.0, 19.963102]], "positions": [[2.792939, 2.470579, 15.385663], [4.820038, 0.774963, 15.722525], [2.79721, 4.809615, 16.422747], [4.915034, 3.316141, 16.624051], [2.727698, 0.266132, 17.116726], [4.895806, 5.927528, 17.459346], [2.752251, 2.7919, 18.072593], [4.882865, 1.288611, 18.333454], [2.772863, 5.387952, 18.953972], [4.893718, 3.840813, 19.221853], [2.755332, 0.76991, 19.826138], [3.191104, 6.395331, 0.160826], [1.052719, 3.324428, 0.765111], [3.173573, 1.777289, 1.032992], [1.063571, 5.87663, 1.65351], [3.194185, 4.373341, 1.914371], [1.05063, 1.237713, 2.527618], [3.218738, 6.89911, 2.870238], [1.031402, 3.849101, 3.362913], [3.149226, 2.355627, 3.564217], [1.126398, 6.390279, 4.264439], [3.153497, 4.694662, 4.601301], [1.875017, 6.047238, 14.582852], [4.109518, 4.351622, 14.24599], [1.870746, 1.232956, 13.545768], [4.014522, 6.8928, 13.344464], [1.940258, 3.842791, 12.851789], [4.03375, 2.350869, 12.509169], [1.915705, 6.368559, 11.895922], [4.046691, 4.86527, 11.635061], [1.895093, 1.811293, 11.014543], [4.035839, 0.264154, 10.746662], [1.912624, 4.346569, 10.142377], [4.033812, 2.818672, 9.844587], [1.910598, 6.901087, 9.240302], [4.051343, 5.353948, 8.972421], [1.899745, 2.299971, 8.351903], [4.030731, 0.796682, 8.091042], [1.912686, 4.814372, 7.477795], [4.006178, 3.322451, 7.135175], [1.931914, 0.272442, 6.6425], [4.07569, 5.932286, 6.441196], [1.836918, 2.81362, 5.740974], [4.071419, 1.118003, 5.404112], [7.054539, 2.470579, 15.385663], [9.081638, 0.774963, 15.722525], [7.05881, 4.809615, 16.422747], [9.176634, 3.316141, 16.624051], [6.989298, 0.266132, 17.116726], [9.157406, 5.927528, 17.459346], [7.013851, 2.7919, 18.072593], [9.144465, 1.288611, 18.333454], [7.034463, 5.387952, 18.953972], [9.155318, 3.840813, 19.221853], [7.016932, 0.76991, 19.826138], [7.452704, 6.395331, 0.160826], [5.314319, 3.324428, 0.765111], [7.435173, 1.777289, 1.032992], [5.325171, 5.87663, 1.65351], [7.455785, 4.373341, 1.914371], [5.31223, 1.237713, 2.527618], [7.480338, 6.89911, 2.870238], [5.293002, 3.849101, 3.362913], [7.410826, 2.355627, 3.564217], [5.387998, 6.390279, 4.264439], [7.415097, 4.694662, 4.601301], [6.136617, 6.047238, 14.582852], [8.371118, 4.351622, 14.24599], [6.132346, 1.232956, 13.545768], [8.276122, 6.8928, 13.344464], [6.201858, 3.842791, 12.851789], [8.29535, 2.350869, 12.509169], [6.177305, 6.368559, 11.895922], [8.308291, 4.86527, 11.635061], [6.156693, 1.811293, 11.014543], [8.297439, 0.264154, 10.746662], [6.174224, 4.346569, 10.142377], [8.295412, 2.818672, 9.844587], [6.172198, 6.901087, 9.240302], [8.312943, 5.353948, 8.972421], [6.161345, 2.299971, 8.351903], [8.292331, 0.796682, 8.091042], [6.174286, 4.814372, 7.477795], [8.267778, 3.322451, 7.135175], [6.193514, 0.272442, 6.6425], [8.33729, 5.932286, 6.441196], [6.098518, 2.81362, 5.740974], [8.333019, 1.118003, 5.404112]]}}, {"cell": "Σ7(21-30) tilt boundary with one Re", "site": "in place of one Ru, 0.0 Å from site 5, 12 neighbours at 2.59–3.11 Å and the next at 3.64", "energy_from_the_grain_eV": 0.03, "k_mesh": [4, 5, 2], "energy_eV": -523357.7392067754, "stress_GPa": [[-2.2238, -0.0019, -0.1232], [-0.0019, -1.6601, -0.0447], [-0.1232, -0.0447, -0.0072]], "total_site_moment_bohr_magnetons": 0.0, "start_made_by": "relaxation in the learned potential PET-OMat", "start_angstrom": {"symbols": ["Ru", "Ru", "Ru", "Ru", "Ru", "Ru", "Ru", "Ru", "Ru", "Ru", "Ru", "Ru", "Ru", "Ru", "Ru", "Ru", "Ru", "Ru", "Ru", "Ru", "Ru", "Ru", "Ru", "Ru", "Ru", "Ru", "Ru", "Ru", "Ru", "Ru", "Ru", "Ru", "Ru", "Ru", "Ru", "Ru", "Ru", "Ru", "Ru", "Ru", "Ru", "Ru", "Ru", "Ru", "Ru", "Ru", "Ru", "Ru", "Ru", "Ru", "Ru", "Ru", "Ru", "Ru", "Ru", "Ru", "Ru", "Ru", "Ru", "Ru", "Re", "Ru", "Ru", "Ru", "Ru", "Ru", "Ru", "Ru", "Ru", "Ru", "Ru", "Ru", "Ru", "Ru", "Ru", "Ru", "Ru", "Ru", "Ru", "Ru", "Ru", "Ru", "Ru", "Ru", "Ru", "Ru", "Ru", "Ru"], "cell": [[8.5232, 0.0, 0.0], [0.0, 7.153318, 0.0], [1.70464, 0.0, 19.963102]], "positions": [[2.79365, 2.472295, 15.390226], [4.818744, 0.779238, 15.726209], [2.798338, 4.810114, 16.426556], [4.916579, 3.31785, 16.629421], [2.728109, 0.268855, 17.120041], [4.897338, 5.929776, 17.460572], [2.753272, 2.793666, 18.076802], [4.8855, 1.290517, 18.338235], [2.774083, 5.38976, 18.956329], [4.895259, 3.843827, 19.225139], [2.756454, 0.76965, 19.826889], [3.191601, 6.39813, 0.162329], [1.054417, 3.329395, 0.770446], [3.178368, 1.776888, 1.035357], [1.065063, 5.881182, 1.650145], [3.196367, 4.377294, 1.916022], [1.052075, 1.238567, 2.527328], [3.217094, 6.900268, 2.875774], [1.034156, 3.867922, 3.362426], [3.13612, 2.364558, 3.570832], [1.129486, 6.396529, 4.274965], [3.157098, 4.701389, 4.606508], [1.873616, 6.04968, 14.58926], [4.109211, 4.354298, 14.251546], [1.869981, 1.234902, 13.550453], [4.013402, 6.894443, 13.351041], [1.938994, 3.843805, 12.858879], [4.032616, 2.352802, 12.515801], [1.914516, 6.370199, 11.902539], [4.045584, 4.866157, 11.641566], [1.893655, 1.813243, 11.020266], [4.034547, 0.265583, 10.753429], [1.91096, 4.34863, 10.14956], [4.032335, 2.821059, 9.85192], [1.908821, 6.902901, 9.247372], [4.05035, 5.355149, 8.979434], [1.898852, 2.302152, 8.359061], [4.029269, 0.800687, 8.098095], [1.911643, 4.816521, 7.487724], [4.00515, 3.324037, 7.142178], [1.928618, 0.276213, 6.650424], [4.067333, 5.938228, 6.451521], [1.835124, 2.818958, 5.749049], [4.071744, 1.123323, 5.409167], [7.055187, 2.47234, 15.388594], [9.081675, 0.779093, 15.726304], [7.06022, 4.809431, 16.427155], [9.177538, 3.317813, 16.629683], [6.990111, 0.266576, 17.116163], [9.158972, 5.929771, 17.461137], [7.015307, 2.792849, 18.075464], [9.144712, 1.291018, 18.339795], [7.035374, 5.392422, 18.95665], [9.156424, 3.843738, 19.225386], [7.017969, 0.769362, 19.838024], [7.454816, 6.398284, 0.162999], [5.315734, 3.327856, 0.76743], [7.433497, 1.77725, 1.038217], [5.328698, 5.884924, 1.651288], [7.454985, 4.378819, 1.915328], [5.315172, 1.25192, 2.567953], [7.483836, 6.90069, 2.878178], [5.294185, 3.84766, 3.361384], [7.429787, 2.365166, 3.575735], [5.385129, 6.386951, 4.280843], [7.415884, 4.702814, 4.607439], [6.135507, 6.051184, 14.590371], [8.370088, 4.354498, 14.251638], [6.130878, 1.235408, 13.549738], [8.274787, 6.894801, 13.350933], [6.200616, 3.84404, 12.858163], [8.294359, 2.352765, 12.516271], [6.175814, 6.370248, 11.902432], [8.307059, 4.866248, 11.641886], [6.155212, 1.813024, 11.019916], [8.295768, 0.265533, 10.753788], [6.172697, 4.34816, 10.148584], [8.293642, 2.82048, 9.851991], [6.17009, 6.902563, 9.2464], [8.311, 5.355295, 8.979729], [6.160123, 2.302074, 8.357346], [8.290759, 0.798588, 8.099315], [6.172436, 4.815396, 7.481761], [8.265678, 3.323175, 7.144077], [6.191894, 0.271104, 6.649769], [8.337294, 5.932091, 6.44985], [6.099825, 2.812022, 5.744327], [8.332659, 1.117291, 5.417363]]}, "relaxed_by_dft_angstrom": {"symbols": ["Ru", "Ru", "Ru", "Ru", "Ru", "Ru", "Ru", "Ru", "Ru", "Ru", "Ru", "Ru", "Ru", "Ru", "Ru", "Ru", "Ru", "Ru", "Ru", "Ru", "Ru", "Ru", "Ru", "Ru", "Ru", "Ru", "Ru", "Ru", "Ru", "Ru", "Ru", "Ru", "Ru", "Ru", "Ru", "Ru", "Ru", "Ru", "Ru", "Ru", "Ru", "Ru", "Ru", "Ru", "Ru", "Ru", "Ru", "Ru", "Ru", "Ru", "Ru", "Ru", "Ru", "Ru", "Ru", "Ru", "Ru", "Ru", "Ru", "Ru", "Re", "Ru", "Ru", "Ru", "Ru", "Ru", "Ru", "Ru", "Ru", "Ru", "Ru", "Ru", "Ru", "Ru", "Ru", "Ru", "Ru", "Ru", "Ru", "Ru", "Ru", "Ru", "Ru", "Ru", "Ru", "Ru", "Ru", "Ru"], "cell": [[8.5232, 0.0, 0.0], [0.0, 7.153318, 0.0], [1.70464, 0.0, 19.963102]], "positions": [[2.791914, 2.471155, 15.392288], [4.818867, 0.776023, 15.726657], [2.798641, 4.809768, 16.428567], [4.915265, 3.314252, 16.628841], [2.728516, 0.265289, 17.120736], [4.896591, 5.927382, 17.460497], [2.753513, 2.791956, 18.07967], [4.885468, 1.288155, 18.338001], [2.775442, 5.388088, 18.955846], [4.894786, 3.84089, 19.224675], [2.755181, 0.767019, 19.828581], [3.193994, 6.395266, 0.162826], [1.056037, 3.327455, 0.772189], [3.183848, 1.773211, 1.035467], [1.063351, 5.877853, 1.648239], [3.19589, 4.372951, 1.918111], [1.052288, 1.240854, 2.522449], [3.213246, 6.899182, 2.869856], [1.036543, 3.864904, 3.360117], [3.136979, 2.361425, 3.571544], [1.126422, 6.399861, 4.276613], [3.156948, 4.706231, 4.601193], [1.879296, 6.04908, 14.585106], [4.109632, 4.354159, 14.251987], [1.869889, 1.236294, 13.550963], [4.016708, 6.895388, 13.350803], [1.939326, 3.847054, 12.85837], [4.033173, 2.355552, 12.514733], [1.915391, 6.372339, 11.901859], [4.045389, 4.870073, 11.641782], [1.892495, 1.815875, 11.021641], [4.035049, 0.268346, 10.753314], [1.911974, 4.351658, 10.150522], [4.031794, 2.822369, 9.850816], [1.90854, 6.904713, 9.248303], [4.052142, 5.358323, 8.980279], [1.897736, 2.30333, 8.358265], [4.028689, 0.803097, 8.099057], [1.910493, 4.817717, 7.493102], [4.004754, 3.326657, 7.143306], [1.926641, 0.279564, 6.650561], [4.067296, 5.940165, 6.450681], [1.835231, 2.822611, 5.750419], [4.074565, 1.126955, 5.411967], [7.053105, 2.470513, 15.389899], [9.082087, 0.776449, 15.72666], [7.059141, 4.808026, 16.427071], [9.176174, 3.314514, 16.628165], [6.989574, 0.263928, 17.112619], [9.156652, 5.927497, 17.460487], [7.015678, 2.789806, 18.077595], [9.145104, 1.288496, 18.338815], [7.037458, 5.389901, 18.95518], [9.15595, 3.840819, 19.225133], [7.018713, 0.763297, 19.833578], [7.454432, 6.396094, 0.162267], [5.317497, 3.327847, 0.769301], [7.428998, 1.774379, 1.038112], [5.327227, 5.879642, 1.648706], [7.453803, 4.373597, 1.916165], [5.315331, 1.245029, 2.56152], [7.48134, 6.899767, 2.873737], [5.293771, 3.845893, 3.365545], [7.423159, 2.360969, 3.57835], [5.385334, 6.387429, 4.28122], [7.420726, 4.703068, 4.602891], [6.141361, 6.050964, 14.584836], [8.369796, 4.355224, 14.251849], [6.129444, 1.236688, 13.549736], [8.278388, 6.896773, 13.350466], [6.200709, 3.847711, 12.856076], [8.295178, 2.355468, 12.516151], [6.176691, 6.372164, 11.90188], [8.307025, 4.870312, 11.642507], [6.154365, 1.815385, 11.020705], [8.297004, 0.267866, 10.753966], [6.172968, 4.350452, 10.149705], [8.293675, 2.821774, 9.85151], [6.169604, 6.905636, 9.248058], [8.311349, 5.357838, 8.981485], [6.160048, 2.304179, 8.359366], [8.290408, 0.799874, 8.101421], [6.171746, 4.818141, 7.481881], [8.266081, 3.326498, 7.146231], [6.191169, 0.274067, 6.65343], [8.340571, 5.931585, 6.450892], [6.097488, 2.818322, 5.748287], [8.326633, 1.119001, 5.421378]]}}, {"cell": "Σ7(21-30) tilt boundary with one Re", "site": "in place of one Ru, 0.0 Å from site 8, with like sites only 2.66 Å apart, 12 neighbours at 2.63–2.73 Å and the next at 3.63", "energy_from_the_grain_eV": 0.033, "k_mesh": [4, 5, 2], "energy_eV": -523357.7371657493, "stress_GPa": [[-2.2809, -0.0207, -0.1938], [-0.0207, -1.7153, -0.0509], [-0.1938, -0.0509, 0.0862]], "total_site_moment_bohr_magnetons": 0.0, "start_made_by": "relaxation in the learned potential PET-OMat", "start_angstrom": {"symbols": ["Ru", "Ru", "Ru", "Ru", "Ru", "Ru", "Ru", "Ru", "Ru", "Ru", "Ru", "Ru", "Ru", "Ru", "Ru", "Ru", "Ru", "Ru", "Ru", "Ru", "Ru", "Ru", "Ru", "Ru", "Ru", "Ru", "Ru", "Ru", "Ru", "Ru", "Ru", "Ru", "Ru", "Ru", "Re", "Ru", "Ru", "Ru", "Ru", "Ru", "Ru", "Ru", "Ru", "Ru", "Ru", "Ru", "Ru", "Ru", "Ru", "Ru", "Ru", "Ru", "Ru", "Ru", "Ru", "Ru", "Ru", "Ru", "Ru", "Ru", "Ru", "Ru", "Ru", "Ru", "Ru", "Ru", "Ru", "Ru", "Ru", "Ru", "Ru", "Ru", "Ru", "Ru", "Ru", "Ru", "Ru", "Ru", "Ru", "Ru", "Ru", "Ru", "Ru", "Ru", "Ru", "Ru", "Ru", "Ru"], "cell": [[8.5232, 0.0, 0.0], [0.0, 7.153318, 0.0], [1.70464, 0.0, 19.963102]], "positions": [[2.793171, 2.473038, 15.391835], [4.818579, 0.778329, 15.728909], [2.795333, 4.810814, 16.42931], [4.914001, 3.317992, 16.631722], [2.726325, 0.267701, 17.123137], [4.894684, 5.928485, 17.465259], [2.750515, 2.792349, 18.078121], [4.881134, 1.28965, 18.339793], [2.7706, 5.388188, 18.95938], [4.891705, 3.841303, 19.227945], [2.753015, 0.769679, 19.831617], [3.188984, 6.395061, 0.16718], [1.050464, 3.324076, 0.769921], [3.171078, 1.776694, 1.038233], [1.06142, 5.875638, 1.657599], [3.191585, 4.372089, 1.920573], [1.048525, 1.236001, 2.532541], [3.2162, 6.898486, 2.876019], [1.028624, 3.847712, 3.367123], [3.144056, 2.354106, 3.569238], [1.122756, 6.386836, 4.26666], [3.150589, 4.694565, 4.609898], [1.878138, 6.049104, 14.589541], [4.112413, 4.355266, 14.255521], [1.871193, 1.236324, 13.553497], [4.01548, 6.895834, 13.352539], [1.941323, 3.850653, 12.866257], [4.033443, 2.355769, 12.516564], [1.915879, 6.369907, 11.902274], [4.048416, 4.868704, 11.6433], [1.896434, 1.81485, 11.016029], [4.042108, 0.270391, 10.757811], [1.914113, 4.348937, 10.154598], [4.037861, 2.826915, 9.852939], [1.911916, 6.907426, 9.247361], [4.052258, 5.358571, 8.974804], [1.904114, 2.311287, 8.364594], [4.034313, 0.80584, 8.093837], [1.915496, 4.827806, 7.472392], [4.005951, 3.330325, 7.13942], [1.936972, 0.271171, 6.640432], [4.082968, 5.939833, 6.442906], [1.837858, 2.81345, 5.745299], [4.078751, 1.123347, 5.406898], [7.052812, 2.472339, 15.392166], [9.080291, 0.777768, 15.728603], [7.05707, 4.809867, 16.429341], [9.175583, 3.317179, 16.630706], [6.987775, 0.267347, 17.122263], [9.155895, 5.92833, 17.465165], [7.012233, 2.792246, 18.078352], [9.142507, 1.289579, 18.339625], [7.032372, 5.387879, 18.959596], [9.153242, 3.841269, 19.227486], [7.014472, 0.76964, 19.831699], [7.450145, 6.395077, 0.166915], [5.311588, 3.324271, 0.770312], [7.432597, 1.77672, 1.037971], [5.322504, 5.875656, 1.658966], [7.453413, 4.372027, 1.919398], [5.310044, 1.236637, 2.533062], [7.477637, 6.898795, 2.873665], [5.290428, 3.8478, 3.367764], [7.406712, 2.354698, 3.568813], [5.386954, 6.389011, 4.267712], [7.412266, 4.694929, 4.606572], [6.137148, 6.053131, 14.591129], [8.368864, 4.355013, 14.255134], [6.133067, 1.237671, 13.55096], [8.276496, 6.894767, 13.353439], [6.202846, 3.845598, 12.859145], [8.298126, 2.355695, 12.516019], [6.178671, 6.368125, 11.905175], [8.308886, 4.867908, 11.643594], [6.158416, 1.822045, 11.019743], [8.294857, 0.27006, 10.757239], [6.175929, 4.351643, 10.15185], [8.295391, 2.826206, 9.852563], [6.173756, 6.908392, 9.245808], [8.31592, 5.357582, 8.974927], [6.164354, 2.310942, 8.359535], [8.296585, 0.805114, 8.095239], [6.178446, 4.820557, 7.477478], [8.27311, 3.328794, 7.140285], [6.198499, 0.278491, 6.644683], [8.33196, 5.938823, 6.441297], [6.099878, 2.815851, 5.747809], [8.338408, 1.121379, 5.405618]]}, "relaxed_by_dft_angstrom": {"symbols": ["Ru", "Ru", "Ru", "Ru", "Ru", "Ru", "Ru", "Ru", "Ru", "Ru", "Ru", "Ru", "Ru", "Ru", "Ru", "Ru", "Ru", "Ru", "Ru", "Ru", "Ru", "Ru", "Ru", "Ru", "Ru", "Ru", "Ru", "Ru", "Ru", "Ru", "Ru", "Ru", "Ru", "Ru", "Re", "Ru", "Ru", "Ru", "Ru", "Ru", "Ru", "Ru", "Ru", "Ru", "Ru", "Ru", "Ru", "Ru", "Ru", "Ru", "Ru", "Ru", "Ru", "Ru", "Ru", "Ru", "Ru", "Ru", "Ru", "Ru", "Ru", "Ru", "Ru", "Ru", "Ru", "Ru", "Ru", "Ru", "Ru", "Ru", "Ru", "Ru", "Ru", "Ru", "Ru", "Ru", "Ru", "Ru", "Ru", "Ru", "Ru", "Ru", "Ru", "Ru", "Ru", "Ru", "Ru", "Ru"], "cell": [[8.5232, 0.0, 0.0], [0.0, 7.153318, 0.0], [1.70464, 0.0, 19.963102]], "positions": [[2.788519, 2.473093, 15.396318], [4.81955, 0.775462, 15.729406], [2.794369, 4.811538, 16.430802], [4.910768, 3.316435, 16.631792], [2.725698, 0.268617, 17.123296], [4.89272, 5.929317, 17.466865], [2.749372, 2.792817, 18.08076], [4.879912, 1.290162, 18.340364], [2.771319, 5.388654, 18.96045], [4.889877, 3.84144, 19.229113], [2.751588, 0.770201, 19.831911], [3.188675, 6.394751, 0.167506], [1.049782, 3.324188, 0.771103], [3.169015, 1.776345, 1.038684], [1.060274, 5.87484, 1.658378], [3.19136, 4.372533, 1.920971], [1.047536, 1.235955, 2.533612], [3.214445, 6.897677, 2.874884], [1.030059, 3.848656, 3.368941], [3.142963, 2.353905, 3.567795], [1.121261, 6.386158, 4.268396], [3.154379, 4.693352, 4.608102], [1.882724, 6.052134, 14.58854], [4.113184, 4.352787, 14.254928], [1.871518, 1.238436, 13.554901], [4.018876, 6.895437, 13.353802], [1.942662, 3.853557, 12.863632], [4.034563, 2.354959, 12.512086], [1.91819, 6.370441, 11.900164], [4.048665, 4.871541, 11.643754], [1.895948, 1.811836, 11.014175], [4.040561, 0.268071, 10.755464], [1.916766, 4.350617, 10.157069], [4.03609, 2.823503, 9.852221], [1.911141, 6.907299, 9.244361], [4.050278, 5.359858, 8.974058], [1.905576, 2.311891, 8.365477], [4.034329, 0.802961, 8.095953], [1.918711, 4.828032, 7.469816], [4.006046, 3.330845, 7.137989], [1.936126, 0.277886, 6.637212], [4.080284, 5.942308, 6.443892], [1.833176, 2.815241, 5.744229], [4.078713, 1.125228, 5.404958], [7.048363, 2.472518, 15.394384], [9.07753, 0.774849, 15.730628], [7.056488, 4.811354, 16.430165], [9.172372, 3.316056, 16.631114], [6.987173, 0.268642, 17.125233], [9.153874, 5.928919, 17.467272], [7.010842, 2.79255, 18.080656], [9.142039, 1.290484, 18.340653], [7.032601, 5.388542, 18.960394], [9.151501, 3.841344, 19.228621], [7.013319, 0.770323, 19.83189], [7.450098, 6.394516, 0.167246], [5.311414, 3.324008, 0.771414], [7.430645, 1.776297, 1.038594], [5.321492, 5.874235, 1.659734], [7.453122, 4.372476, 1.920261], [5.309145, 1.236102, 2.533191], [7.476537, 6.898423, 2.872543], [5.292132, 3.847961, 3.370523], [7.40516, 2.35513, 3.568309], [5.386039, 6.388667, 4.26828], [7.415078, 4.694286, 4.605387], [6.143352, 6.052265, 14.587358], [8.37292, 4.352285, 14.253689], [6.13358, 1.237733, 13.548571], [8.279681, 6.895077, 13.353362], [6.203985, 3.847456, 12.859025], [8.299658, 2.354962, 12.512445], [6.180108, 6.365675, 11.902416], [8.310386, 4.871421, 11.642572], [6.158134, 1.820377, 11.01611], [8.301412, 0.26968, 10.754227], [6.17736, 4.352729, 10.153923], [8.297867, 2.823455, 9.850853], [6.173235, 6.907765, 9.24628], [8.321347, 5.360518, 8.973858], [6.16592, 2.312932, 8.362955], [8.296961, 0.803093, 8.095451], [6.178294, 4.821004, 7.472282], [8.273606, 3.329216, 7.140208], [6.196748, 0.274495, 6.644657], [8.337165, 5.938693, 6.444372], [6.100288, 2.813161, 5.748694], [8.332356, 1.120712, 5.407715]]}}, {"cell": "Σ7(21-30) tilt boundary with one Re", "site": "in place of one Ru, 0.0 Å from site 7, 12 neighbours at 2.61–2.74 Å and the next at 3.72", "energy_from_the_grain_eV": 0.053, "k_mesh": [4, 5, 2], "energy_eV": -523357.7161779917, "stress_GPa": [[-2.3191, -0.0072, -0.263], [-0.0072, -1.6588, 0.032], [-0.263, 0.032, -0.0105]], "total_site_moment_bohr_magnetons": 0.0, "start_made_by": "relaxation in the learned potential PET-OMat", "start_angstrom": {"symbols": ["Ru", "Ru", "Ru", "Ru", "Ru", "Ru", "Ru", "Ru", "Ru", "Ru", "Ru", "Ru", "Ru", "Ru", "Ru", "Ru", "Ru", "Ru", "Ru", "Ru", "Ru", "Ru", "Ru", "Ru", "Ru", "Ru", "Ru", "Ru", "Ru", "Ru", "Ru", "Ru", "Ru", "Ru", "Ru", "Ru", "Ru", "Re", "Ru", "Ru", "Ru", "Ru", "Ru", "Ru", "Ru", "Ru", "Ru", "Ru", "Ru", "Ru", "Ru", "Ru", "Ru", "Ru", "Ru", "Ru", "Ru", "Ru", "Ru", "Ru", "Ru", "Ru", "Ru", "Ru", "Ru", "Ru", "Ru", "Ru", "Ru", "Ru", "Ru", "Ru", "Ru", "Ru", "Ru", "Ru", "Ru", "Ru", "Ru", "Ru", "Ru", "Ru", "Ru", "Ru", "Ru", "Ru", "Ru", "Ru"], "cell": [[8.5232, 0.0, 0.0], [0.0, 7.153318, 0.0], [1.70464, 0.0, 19.963102]], "positions": [[2.792005, 2.474539, 15.392595], [4.818898, 0.779406, 15.729025], [2.796531, 4.812441, 16.429143], [4.91415, 3.319936, 16.630757], [2.726029, 0.270198, 17.122541], [4.894685, 5.931157, 17.465039], [2.750422, 2.795492, 18.077809], [4.880909, 1.29289, 18.339194], [2.770484, 5.391368, 18.959513], [4.891583, 3.844608, 19.226966], [2.752547, 0.773218, 19.830651], [3.188603, 6.398993, 0.166019], [1.049843, 3.327909, 0.769199], [3.170481, 1.780285, 1.036857], [1.060517, 5.880071, 1.656582], [3.19127, 4.376684, 1.918845], [1.047564, 1.240689, 2.531963], [3.216102, 6.903844, 2.874354], [1.027003, 3.852826, 3.366658], [3.141434, 2.361032, 3.565257], [1.124377, 6.393195, 4.267777], [3.144363, 4.6981, 4.60409], [1.874416, 6.05044, 14.591366], [4.110326, 4.354597, 14.255087], [1.872262, 1.23462, 13.55401], [4.015198, 6.894901, 13.353984], [1.941714, 3.845338, 12.860011], [4.035059, 2.352478, 12.518464], [1.917102, 6.371605, 11.90383], [4.048734, 4.869059, 11.6452], [1.892836, 1.812535, 11.02507], [4.037478, 0.271713, 10.755644], [1.915036, 4.347092, 10.150537], [4.035394, 2.814237, 9.860057], [1.912761, 6.899188, 9.248963], [4.054018, 5.350792, 8.97676], [1.901808, 2.302856, 8.359884], [4.034702, 0.796824, 8.092328], [1.918838, 4.816807, 7.480305], [4.009878, 3.320811, 7.134874], [1.930961, 0.272874, 6.642502], [4.083826, 5.92788, 6.444315], [1.834941, 2.816346, 5.744412], [4.077259, 1.120805, 5.401457], [7.053915, 2.47464, 15.392339], [9.080043, 0.779775, 15.72873], [7.058239, 4.812482, 16.429195], [9.175929, 3.320369, 16.630849], [6.987668, 0.27003, 17.122766], [9.156473, 5.9313, 17.464904], [7.012088, 2.795338, 18.077653], [9.142452, 1.292946, 18.338967], [7.032157, 5.391223, 18.959057], [9.152933, 3.844728, 19.227241], [7.014311, 0.773318, 19.830941], [7.449922, 6.399064, 0.165894], [5.311192, 3.327838, 0.76991], [7.432386, 1.780617, 1.03714], [5.322273, 5.87987, 1.656974], [7.452816, 4.376451, 1.918498], [5.309335, 1.241109, 2.531854], [7.478065, 6.903048, 2.874363], [5.288988, 3.853214, 3.367561], [7.40645, 2.359387, 3.567245], [5.387, 6.392091, 4.265409], [7.412916, 4.69984, 4.606558], [6.137727, 6.050594, 14.591159], [8.371502, 4.355029, 14.253544], [6.133743, 1.234899, 13.554268], [8.276515, 6.894671, 13.352389], [6.202295, 3.845527, 12.860016], [8.296752, 2.353839, 12.520018], [6.178728, 6.371724, 11.903322], [8.31042, 4.866453, 11.642516], [6.162113, 1.812825, 11.025236], [8.299192, 0.267018, 10.756834], [6.176354, 4.347242, 10.151618], [8.297647, 2.82018, 9.857025], [6.17363, 6.900341, 9.248492], [8.315766, 5.349622, 8.977974], [6.163997, 2.30269, 8.35899], [8.295724, 0.797919, 8.098217], [6.178737, 4.815775, 7.483854], [8.270757, 3.323851, 7.139215], [6.201624, 0.27541, 6.640575], [8.340046, 5.931938, 6.447059], [6.104085, 2.818782, 5.745413], [8.33966, 1.125676, 5.403968]]}, "relaxed_by_dft_angstrom": {"symbols": ["Ru", "Ru", "Ru", "Ru", "Ru", "Ru", "Ru", "Ru", "Ru", "Ru", "Ru", "Ru", "Ru", "Ru", "Ru", "Ru", "Ru", "Ru", "Ru", "Ru", "Ru", "Ru", "Ru", "Ru", "Ru", "Ru", "Ru", "Ru", "Ru", "Ru", "Ru", "Ru", "Ru", "Ru", "Ru", "Ru", "Ru", "Re", "Ru", "Ru", "Ru", "Ru", "Ru", "Ru", "Ru", "Ru", "Ru", "Ru", "Ru", "Ru", "Ru", "Ru", "Ru", "Ru", "Ru", "Ru", "Ru", "Ru", "Ru", "Ru", "Ru", "Ru", "Ru", "Ru", "Ru", "Ru", "Ru", "Ru", "Ru", "Ru", "Ru", "Ru", "Ru", "Ru", "Ru", "Ru", "Ru", "Ru", "Ru", "Ru", "Ru", "Ru", "Ru", "Ru", "Ru", "Ru", "Ru", "Ru"], "cell": [[8.5232, 0.0, 0.0], [0.0, 7.153318, 0.0], [1.70464, 0.0, 19.963102]], "positions": [[2.787154, 2.474052, 15.39698], [4.817958, 0.774923, 15.730826], [2.795044, 4.813733, 16.430347], [4.910253, 3.318348, 16.631774], [2.72491, 0.270165, 17.125025], [4.891719, 5.931376, 17.468272], [2.748283, 2.795747, 18.08072], [4.87932, 1.293103, 18.340036], [2.769984, 5.391242, 18.960999], [4.888849, 3.844477, 19.229199], [2.750339, 0.77359, 19.830876], [3.187531, 6.398803, 0.166394], [1.047764, 3.327586, 0.770946], [3.167004, 1.780166, 1.03873], [1.057137, 5.878192, 1.655975], [3.189232, 4.377927, 1.919894], [1.045078, 1.239573, 2.533559], [3.212159, 6.903818, 2.872953], [1.02578, 3.852207, 3.369368], [3.138822, 2.363493, 3.567063], [1.123157, 6.393521, 4.266487], [3.140403, 4.703035, 4.606372], [1.880817, 6.050118, 14.586541], [4.112521, 4.351313, 14.254115], [1.872821, 1.236206, 13.553778], [4.01968, 6.896305, 13.35643], [1.942931, 3.848678, 12.857219], [4.037167, 2.353957, 12.514619], [1.920217, 6.374467, 11.902371], [4.049638, 4.873921, 11.645554], [1.897, 1.810839, 11.022295], [4.041663, 0.272811, 10.752482], [1.918416, 4.347865, 10.151344], [4.038273, 2.810413, 9.861826], [1.915267, 6.899395, 9.247819], [4.05649, 5.351844, 8.975807], [1.905199, 2.303343, 8.358919], [4.037996, 0.797181, 8.094643], [1.922261, 4.814712, 7.474671], [4.012615, 3.318909, 7.130524], [1.927406, 0.271334, 6.646419], [4.094746, 5.9268, 6.447445], [1.839161, 2.808477, 5.744631], [4.072937, 1.125768, 5.404489], [7.048142, 2.474398, 15.397191], [9.079702, 0.776512, 15.729884], [7.055993, 4.813463, 16.430081], [9.171757, 3.318878, 16.631152], [6.986923, 0.270231, 17.124819], [9.153193, 5.931262, 17.466818], [7.009679, 2.79541, 18.080964], [9.140809, 1.29298, 18.339513], [7.032105, 5.391494, 18.96073], [9.149919, 3.844085, 19.228578], [7.011662, 0.77423, 19.831646], [7.448348, 6.398904, 0.166176], [5.309583, 3.327772, 0.772496], [7.429723, 1.779973, 1.038076], [5.31918, 5.879632, 1.658872], [7.450908, 4.377062, 1.92016], [5.306193, 1.240444, 2.532183], [7.475402, 6.901689, 2.87335], [5.286827, 3.855641, 3.371672], [7.39976, 2.359331, 3.566525], [5.383825, 6.393735, 4.266343], [7.415297, 4.697739, 4.603768], [6.144095, 6.050716, 14.586546], [8.372782, 4.351744, 14.252681], [6.135106, 1.237197, 13.554243], [8.28004, 6.89549, 13.352667], [6.204245, 3.848798, 12.856334], [8.299617, 2.355015, 12.513319], [6.180874, 6.373076, 11.901542], [8.312462, 4.871646, 11.642414], [6.162052, 1.813453, 11.023491], [8.300747, 0.271522, 10.753383], [6.17845, 4.349004, 10.152248], [8.300619, 2.816565, 9.859568], [6.175991, 6.900487, 9.244476], [8.320526, 5.34501, 8.971945], [6.166943, 2.303525, 8.35765], [8.301473, 0.79755, 8.096259], [6.178773, 4.81382, 7.484863], [8.273089, 3.323756, 7.131476], [6.200034, 0.278671, 6.640367], [8.33993, 5.928453, 6.448653], [6.101614, 2.815109, 5.746831], [8.341419, 1.124151, 5.396954]]}}, {"cell": "clean (11-22) twin boundary", "k_mesh": [5, 5, 2], "energy_eV": -471251.61963105586, "stress_GPa": [[1.8758, 0.0, -0.0], [0.0, 1.0378, 0.0626], [-0.0, 0.0626, -0.0302]], "total_site_moment_bohr_magnetons": 0.0, "start_made_by": "relaxation in the learned potential PET-OMat", "start_angstrom": {"symbols": ["Ru", "Ru", "Ru", "Ru", "Ru", "Ru", "Ru", "Ru", "Ru", "Ru", "Ru", "Ru", "Ru", "Ru", "Ru", "Ru", "Ru", "Ru", "Ru", "Ru", "Ru", "Ru", "Ru", "Ru", "Ru", "Ru", "Ru", "Ru", "Ru", "Ru", "Ru", "Ru", "Ru", "Ru", "Ru", "Ru", "Ru", "Ru", "Ru", "Ru", "Ru", "Ru", "Ru", "Ru", "Ru", "Ru", "Ru", "Ru", "Ru", "Ru", "Ru", "Ru", "Ru", "Ru", "Ru", "Ru", "Ru", "Ru", "Ru", "Ru", "Ru", "Ru", "Ru", "Ru", "Ru", "Ru", "Ru", "Ru", "Ru", "Ru", "Ru", "Ru", "Ru", "Ru", "Ru", "Ru", "Ru", "Ru", "Ru", "Ru"], "cell": [[4.682946, 5.046903, -0.0], [-4.682946, 5.046903, -0.0], [0.0, -1.429956, 23.09771]], "positions": [[1.936356, 5.600171, 18.012226], [-1.932537, 3.076719, 18.012226], [-0.398132, -0.16113, 19.093845], [0.40195, 2.362321, 19.093845], [1.94678, 4.169196, 20.263036], [-1.942961, 1.645745, 20.263036], [-0.384989, 3.447389, 21.38852], [0.388808, 0.923937, 21.38852], [-2.73082, 2.715819, 22.542495], [2.734638, 5.239271, 22.542495], [-0.389347, 8.474634, 0.574299], [0.393165, 5.951182, 0.574299], [1.956483, 2.696162, 1.728274], [-1.952665, 5.219613, 1.728274], [-0.394693, 7.021257, 2.853759], [-4.284434, 4.497806, 2.853759], [-2.739604, 6.30468, 4.02295], [2.743423, 3.781229, 4.02295], [-0.405117, 5.590282, 5.104569], [0.408935, 8.113734, 5.104569], [-0.401537, 6.307587, 16.762403], [0.405355, 3.784136, 16.762403], [1.936608, 5.595296, 15.511534], [2.750156, 3.071845, 15.511534], [-0.398147, 4.881123, 14.43096], [0.401965, 2.357672, 14.43096], [1.9464, 4.161735, 13.259635], [-1.942581, 1.638284, 13.259635], [-0.386938, 3.440941, 12.138965], [0.390757, 5.964393, 12.138965], [1.954535, 2.702609, 10.977829], [2.73223, 5.22606, 10.977829], [-0.395073, 1.981815, 9.85716], [0.398891, 4.505266, 9.85716], [1.943326, 6.30933, 8.685835], [2.743438, 3.785878, 8.685835], [-0.404865, 5.595157, 7.605261], [0.408683, 3.071705, 7.605261], [1.939936, 4.882866, 6.354392], [-1.936118, 7.406317, 6.354392], [-2.74659, 5.600171, 18.012226], [2.750408, 3.076719, 18.012226], [-0.398132, 4.885773, 19.093845], [0.40195, 7.409224, 19.093845], [-2.736166, 4.169196, 20.263036], [-1.942961, 6.692647, 20.263036], [4.297956, 3.447389, 21.38852], [0.388808, 5.97084, 21.38852], [1.952126, 2.715819, 22.542495], [-1.948308, 5.239271, 22.542495], [-0.389347, 3.427731, 0.574299], [0.393165, 0.904279, 0.574299], [1.956483, 7.743064, 1.728274], [2.730281, 5.219613, 1.728274], [-0.394693, 1.974354, 2.853759], [0.398511, 4.497806, 2.853759], [1.943341, 6.30468, 4.02295], [-1.939523, 3.781229, 4.02295], [-0.405117, 0.54338, 5.104569], [0.408935, 3.066831, 5.104569], [-0.401537, 1.260684, 16.762403], [-4.277591, 3.784136, 16.762403], [-2.746338, 5.595296, 15.511534], [-1.93279, 3.071845, 15.511534], [-0.398147, -0.16578, 14.43096], [0.401965, 7.404574, 14.43096], [-2.736546, 4.161735, 13.259635], [-1.942581, 6.685187, 13.259635], [-0.386938, 8.487844, 12.138965], [0.390757, 0.91749, 12.138965], [-2.728411, 2.702609, 10.977829], [-1.950716, 5.22606, 10.977829], [-0.395073, 7.028718, 9.85716], [-4.284054, 4.505266, 9.85716], [-2.73962, 6.30933, 8.685835], [-1.939508, 3.785878, 8.685835], [-0.404865, 0.548254, 7.605261], [0.408683, 8.118608, 7.605261], [-2.743009, 4.882866, 6.354392], [-1.936118, 2.359414, 6.354392]]}, "relaxed_by_dft_angstrom": {"symbols": ["Ru", "Ru", "Ru", "Ru", "Ru", "Ru", "Ru", "Ru", "Ru", "Ru", "Ru", "Ru", "Ru", "Ru", "Ru", "Ru", "Ru", "Ru", "Ru", "Ru", "Ru", "Ru", "Ru", "Ru", "Ru", "Ru", "Ru", "Ru", "Ru", "Ru", "Ru", "Ru", "Ru", "Ru", "Ru", "Ru", "Ru", "Ru", "Ru", "Ru", "Ru", "Ru", "Ru", "Ru", "Ru", "Ru", "Ru", "Ru", "Ru", "Ru", "Ru", "Ru", "Ru", "Ru", "Ru", "Ru", "Ru", "Ru", "Ru", "Ru", "Ru", "Ru", "Ru", "Ru", "Ru", "Ru", "Ru", "Ru", "Ru", "Ru", "Ru", "Ru", "Ru", "Ru", "Ru", "Ru", "Ru", "Ru", "Ru", "Ru"], "cell": [[4.682946, 5.046903, 0.0], [-4.682946, 5.046903, 0.0], [0.0, -1.429956, 23.09771]], "positions": [[1.939258, 5.599033, 18.01309], [-1.93544, 3.075581, 18.01309], [-0.406529, -0.155664, 19.085657], [0.410347, 2.367787, 19.085657], [1.948109, 4.169616, 20.267463], [-1.94429, 1.646165, 20.267463], [-0.388038, 3.449269, 21.385978], [0.391856, 0.925818, 21.385978], [-2.73107, 2.711311, 22.546359], [2.734889, 5.234763, 22.546359], [-0.389597, 8.479142, 0.570435], [0.393416, 5.95569, 0.570435], [1.953435, 2.694281, 1.730817], [-1.949617, 5.217732, 1.730817], [-0.393364, 7.020837, 2.849332], [-4.285763, 4.497385, 2.849332], [-2.748002, 6.299214, 4.031138], [2.75182, 3.775763, 4.031138], [-0.402215, 5.59142, 5.103704], [0.406033, 8.114872, 5.103704], [-0.407131, 6.328487, 16.761617], [0.41095, 3.805036, 16.761617], [1.941139, 5.592477, 15.512982], [2.745625, 3.069026, 15.512982], [-0.407214, 4.881771, 14.439165], [0.411032, 2.35832, 14.439165], [1.949992, 4.158378, 13.253565], [-1.946174, 1.634926, 13.253565], [-0.389799, 3.446224, 12.144681], [0.393618, 5.969675, 12.144681], [1.951674, 2.697327, 10.972114], [2.735091, 5.220778, 10.972114], [-0.391481, 1.985172, 9.86323], [0.395299, 4.508624, 9.86323], [1.934259, 6.308682, 8.67763], [2.752505, 3.78523, 8.67763], [-0.400334, 5.597976, 7.603812], [0.404152, 3.074524, 7.603812], [1.934342, 4.861966, 6.355178], [-1.930523, 7.385417, 6.355178], [-2.743688, 5.599033, 18.01309], [2.747506, 3.075581, 18.01309], [-0.406529, 4.891239, 19.085657], [0.410347, 7.41469, 19.085657], [-2.734837, 4.169616, 20.267463], [-1.94429, 6.693068, 20.267463], [4.294908, 3.449269, 21.385978], [0.391856, 5.972721, 21.385978], [1.951876, 2.711311, 22.546359], [-1.948057, 5.234763, 22.546359], [-0.389597, 3.432239, 0.570435], [0.393416, 0.908787, 0.570435], [1.953435, 7.741184, 1.730817], [2.733329, 5.217732, 1.730817], [-0.393364, 1.973934, 2.849332], [0.397183, 4.497385, 2.849332], [1.934944, 6.299214, 4.031138], [-1.931126, 3.775763, 4.031138], [-0.402215, 0.544517, 5.103704], [0.406033, 3.067969, 5.103704], [-0.407131, 1.281584, 16.761617], [-4.271996, 3.805036, 16.761617], [-2.741807, 5.592477, 15.512982], [-1.937321, 3.069026, 15.512982], [-0.407214, -0.165132, 14.439165], [0.411032, 7.405223, 14.439165], [-2.732954, 4.158378, 13.253565], [-1.946174, 6.681829, 13.253565], [-0.389799, 8.493127, 12.144681], [0.393618, 0.922772, 12.144681], [-2.731272, 2.697327, 10.972114], [-1.947855, 5.220778, 10.972114], [-0.391481, 7.032075, 9.86323], [-4.287647, 4.508624, 9.86323], [-2.748687, 6.308682, 8.67763], [-1.930441, 3.78523, 8.67763], [-0.400334, 0.551073, 7.603812], [0.404152, 8.121427, 7.603812], [-2.748604, 4.861966, 6.355178], [-1.930523, 2.338514, 6.355178]]}}, {"cell": "(11-22) twin boundary with one Re", "site": "in place of one Ru, 0.0 Å from site 2, with like sites only 2.65 Å apart, 12 neighbours at 2.60–2.74 Å and the next at 3.74", "energy_from_the_grain_eV": -0.009, "k_mesh": [5, 5, 2], "energy_eV": -476242.0465472961, "stress_GPa": [[1.5504, 0.0132, 0.0156], [0.0132, 0.664, 0.0501], [0.0156, 0.0501, -0.3333]], "total_site_moment_bohr_magnetons": 0.0, "start_made_by": "relaxation in the learned potential PET-OMat", "start_angstrom": {"symbols": ["Ru", "Ru", "Ru", "Ru", "Ru", "Ru", "Ru", "Ru", "Ru", "Ru", "Ru", "Ru", "Ru", "Ru", "Ru", "Ru", "Ru", "Ru", "Ru", "Ru", "Ru", "Ru", "Ru", "Ru", "Ru", "Ru", "Ru", "Ru", "Ru", "Ru", "Ru", "Ru", "Ru", "Ru", "Ru", "Ru", "Ru", "Ru", "Ru", "Ru", "Ru", "Ru", "Ru", "Ru", "Ru", "Ru", "Ru", "Ru", "Ru", "Ru", "Ru", "Ru", "Ru", "Ru", "Ru", "Ru", "Ru", "Ru", "Ru", "Ru", "Ru", "Ru", "Ru", "Ru", "Re", "Ru", "Ru", "Ru", "Ru", "Ru", "Ru", "Ru", "Ru", "Ru", "Ru", "Ru", "Ru", "Ru", "Ru", "Ru"], "cell": [[4.682946, 5.046903, 0.0], [-4.682946, 5.046903, 0.0], [0.0, -1.429956, 23.09771]], "positions": [[1.94397, 5.602522, 18.020602], [-1.928123, 3.079789, 18.021011], [-0.400544, -0.150579, 19.094168], [0.41634, 2.373528, 19.09499], [1.952585, 4.173727, 20.275071], [-1.939105, 1.650753, 20.275179], [-0.383692, 3.45374, 21.393503], [0.396123, 0.929841, 21.39326], [-2.72667, 2.715628, 22.552699], [2.738776, 5.238823, 22.552923], [-0.385436, 8.482662, 0.57648], [0.397785, 5.959218, 0.576912], [1.957168, 2.697978, 1.736443], [-1.94598, 5.221408, 1.736276], [-0.389802, 7.024432, 2.854187], [-4.282107, 4.500737, 2.853753], [-2.744535, 6.302441, 4.03549], [2.755195, 3.779195, 4.035626], [-0.397805, 5.594836, 5.107145], [0.408956, 8.117966, 5.107598], [-0.404605, 6.33298, 16.770705], [0.413511, 3.807551, 16.768687], [1.944455, 5.594141, 15.523262], [2.744439, 3.065668, 15.525301], [-0.406737, 4.882018, 14.441976], [0.415207, 2.36081, 14.443844], [1.959544, 4.154967, 13.251846], [-1.947039, 1.633206, 13.258288], [-0.387237, 3.439997, 12.146658], [0.396833, 5.967405, 12.146779], [1.956943, 2.702617, 10.974801], [2.737757, 5.223786, 10.97334], [-0.389431, 1.987305, 9.861409], [0.398855, 4.506997, 9.865276], [1.937077, 6.309288, 8.678873], [2.756322, 3.785424, 8.679959], [-0.396791, 5.598708, 7.608376], [0.40733, 3.075686, 7.605695], [1.937714, 4.863906, 6.358343], [-1.92758, 7.386499, 6.358392], [-2.742302, 5.602331, 18.018922], [2.755115, 3.080343, 18.023998], [-0.402863, 4.895067, 19.09456], [0.414442, 7.415174, 19.095624], [-2.731177, 4.173116, 20.275026], [-1.940204, 6.696635, 20.2749], [4.298285, 3.453501, 21.393839], [0.396012, 5.977957, 21.391844], [1.955977, 2.715238, 22.55334], [-1.94384, 5.238558, 22.552743], [-0.385656, 3.436076, 0.576698], [0.397497, 0.912585, 0.576198], [1.957236, 7.744858, 1.736675], [2.73711, 5.221318, 1.736389], [-0.389732, 1.977273, 2.85432], [0.400746, 4.500789, 2.853917], [1.938471, 6.302528, 4.035584], [-1.927628, 3.779263, 4.035797], [-0.397675, 0.547522, 5.107242], [0.408927, 3.071015, 5.107439], [-0.406921, 1.284862, 16.769562], [-4.266231, 3.803918, 16.768431], [-2.734783, 5.582176, 15.515693], [-1.931746, 3.068419, 15.51915], [-0.403348, -0.171069, 14.449622], [0.4148, 7.402984, 14.441008], [-2.726053, 4.160797, 13.256854], [-1.942026, 6.67755, 13.257422], [-0.392485, 8.491741, 12.145865], [0.398095, 0.91927, 12.146926], [-2.727307, 2.700761, 10.972252], [-1.944709, 5.22173, 10.974582], [-0.387785, 7.029479, 9.861806], [-4.285485, 4.508201, 9.866187], [-2.746592, 6.309876, 8.679032], [-1.92799, 3.786635, 8.680447], [-0.396716, 0.551858, 7.607134], [0.40762, 8.122714, 7.604863], [-2.744733, 4.863972, 6.358505], [-1.927123, 2.339526, 6.358039]]}, "relaxed_by_dft_angstrom": {"symbols": ["Ru", "Ru", "Ru", "Ru", "Ru", "Ru", "Ru", "Ru", "Ru", "Ru", "Ru", "Ru", "Ru", "Ru", "Ru", "Ru", "Ru", "Ru", "Ru", "Ru", "Ru", "Ru", "Ru", "Ru", "Ru", "Ru", "Ru", "Ru", "Ru", "Ru", "Ru", "Ru", "Ru", "Ru", "Ru", "Ru", "Ru", "Ru", "Ru", "Ru", "Ru", "Ru", "Ru", "Ru", "Ru", "Ru", "Ru", "Ru", "Ru", "Ru", "Ru", "Ru", "Ru", "Ru", "Ru", "Ru", "Ru", "Ru", "Ru", "Ru", "Ru", "Ru", "Ru", "Ru", "Re", "Ru", "Ru", "Ru", "Ru", "Ru", "Ru", "Ru", "Ru", "Ru", "Ru", "Ru", "Ru", "Ru", "Ru", "Ru"], "cell": [[4.682946, 5.046903, 0.0], [-4.682946, 5.046903, 0.0], [0.0, -1.429956, 23.09771]], "positions": [[1.944299, 5.60353, 18.022806], [-1.931569, 3.080527, 18.021398], [-0.401183, -0.150451, 19.095176], [0.416108, 2.373355, 19.093854], [1.952242, 4.17156, 20.274824], [-1.940916, 1.648771, 20.276244], [-0.384001, 3.453314, 21.393401], [0.396424, 0.9284, 21.393143], [-2.726962, 2.714917, 22.552323], [2.737815, 5.238656, 22.553072], [-0.386116, 8.482381, 0.576309], [0.397085, 5.958421, 0.576901], [1.956866, 2.69789, 1.73636], [-1.94556, 5.221276, 1.736279], [-0.388645, 7.024647, 2.853986], [-4.28256, 4.500976, 2.853877], [-2.74456, 6.301695, 4.035299], [2.756097, 3.778236, 4.034767], [-0.398039, 5.594538, 5.107903], [0.409384, 8.117477, 5.107794], [-0.404009, 6.336922, 16.773311], [0.412359, 3.810876, 16.767957], [1.945825, 5.596373, 15.52669], [2.747391, 3.074686, 15.521076], [-0.410271, 4.880347, 14.443477], [0.414774, 2.359225, 14.444914], [1.96091, 4.154588, 13.250002], [-1.945264, 1.631841, 13.260931], [-0.386765, 3.436536, 12.145057], [0.398142, 5.966916, 12.145927], [1.958742, 2.703816, 10.977543], [2.737228, 5.22411, 10.973866], [-0.38977, 1.987276, 9.86161], [0.399398, 4.505283, 9.86527], [1.937109, 6.30846, 8.679194], [2.758002, 3.784837, 8.68008], [-0.397229, 5.59549, 7.608813], [0.408317, 3.074213, 7.605469], [1.939175, 4.863905, 6.35844], [-1.928016, 7.387657, 6.359098], [-2.742246, 5.600649, 18.015976], [2.75236, 3.080582, 18.022789], [-0.404, 4.893575, 19.095035], [0.413549, 7.415112, 19.097468], [-2.731965, 4.172938, 20.275946], [-1.943246, 6.695013, 20.273144], [4.29734, 3.452242, 21.393013], [0.395948, 5.977687, 21.391205], [1.955334, 2.714918, 22.553134], [-1.944574, 5.23832, 22.55293], [-0.386216, 3.435013, 0.576059], [0.396922, 0.912006, 0.576337], [1.957132, 7.744578, 1.736633], [2.737022, 5.220934, 1.736933], [-0.388906, 1.977288, 2.853984], [0.400019, 4.501375, 2.854365], [1.938362, 6.30198, 4.035834], [-1.926957, 3.778319, 4.035505], [-0.398284, 0.546798, 5.107282], [0.409798, 3.07075, 5.107212], [-0.407857, 1.287964, 16.770374], [-4.272295, 3.806985, 16.765266], [-2.730152, 5.58762, 15.515131], [-1.934925, 3.070342, 15.521915], [-0.400156, -0.167708, 14.444368], [0.415746, 7.403059, 14.436766], [-2.723909, 4.165045, 13.260041], [-1.940496, 6.681331, 13.257936], [-0.392119, 8.491449, 12.146132], [0.397279, 0.915608, 12.147264], [-2.724972, 2.700239, 10.972849], [-1.945511, 5.223293, 10.976142], [-0.386678, 7.02627, 9.85869], [-4.284999, 4.509072, 9.865419], [-2.745013, 6.307497, 8.679911], [-1.927245, 3.786168, 8.682525], [-0.396187, 0.55035, 7.604958], [0.407609, 8.121281, 7.604855], [-2.743504, 4.864166, 6.358916], [-1.927374, 2.340571, 6.35888]]}}, {"cell": "(11-22) twin boundary with one Re", "site": "in place of one Ru, 0.0 Å from site 3, with like sites only 2.65 Å apart, 12 neighbours at 2.66–2.77 Å and the next at 3.81", "energy_from_the_grain_eV": 0.004, "k_mesh": [5, 5, 2], "energy_eV": -476242.0337047336, "stress_GPa": [[1.6398, -0.0089, 0.0015], [-0.0089, 0.6353, 0.0706], [0.0015, 0.0706, -0.2348]], "total_site_moment_bohr_magnetons": 0.0, "start_made_by": "relaxation in the learned potential PET-OMat", "start_angstrom": {"symbols": ["Ru", "Ru", "Ru", "Ru", "Ru", "Ru", "Ru", "Ru", "Ru", "Ru", "Ru", "Ru", "Ru", "Ru", "Ru", "Ru", "Ru", "Ru", "Ru", "Ru", "Ru", "Ru", "Ru", "Ru", "Ru", "Ru", "Ru", "Ru", "Ru", "Ru", "Ru", "Ru", "Ru", "Ru", "Ru", "Ru", "Ru", "Ru", "Ru", "Ru", "Ru", "Ru", "Ru", "Ru", "Ru", "Ru", "Ru", "Ru", "Ru", "Ru", "Ru", "Ru", "Ru", "Ru", "Ru", "Ru", "Ru", "Ru", "Ru", "Ru", "Ru", "Re", "Ru", "Ru", "Ru", "Ru", "Ru", "Ru", "Ru", "Ru", "Ru", "Ru", "Ru", "Ru", "Ru", "Ru", "Ru", "Ru", "Ru", "Ru"], "cell": [[4.682946, 5.046903, 0.0], [-4.682946, 5.046903, 0.0], [0.0, -1.429956, 23.09771]], "positions": [[1.941441, 5.598408, 18.020454], [-1.936486, 3.077579, 18.020187], [-0.404545, -0.156604, 19.089652], [0.414446, 2.364151, 19.097444], [1.953459, 4.172696, 20.275304], [-1.941545, 1.652387, 20.273429], [-0.385605, 3.450274, 21.394598], [0.39558, 0.928972, 21.396302], [-2.727701, 2.712624, 22.553785], [2.740294, 5.237331, 22.554464], [-0.386363, 8.481566, 0.578678], [0.397221, 5.959044, 0.575315], [1.956923, 2.696722, 1.737801], [-1.945828, 5.22008, 1.737031], [-0.389353, 7.022764, 2.855199], [-4.281913, 4.499353, 2.855001], [-2.744063, 6.301312, 4.036373], [2.755631, 3.778127, 4.036709], [-0.3974, 5.593452, 5.108353], [0.409371, 8.116801, 5.108951], [-0.409863, 6.325234, 16.766649], [0.417009, 3.804358, 16.766202], [1.943422, 5.591843, 15.515513], [2.744979, 3.075378, 15.516157], [-0.404623, 4.882499, 14.440746], [0.414816, 2.353613, 14.43681], [1.955295, 4.160903, 13.255305], [-1.943585, 1.640131, 13.257224], [-0.387147, 3.446792, 12.145722], [0.3965, 5.96797, 12.143908], [1.956198, 2.700251, 10.974768], [2.740796, 5.222522, 10.973993], [-0.38689, 1.987284, 9.865037], [0.398889, 4.51083, 9.868251], [1.938406, 6.31062, 8.680885], [2.756406, 3.786815, 8.680721], [-0.395741, 5.599664, 7.608173], [0.408456, 3.076115, 7.606756], [1.938587, 4.863591, 6.359299], [-1.926592, 7.386034, 6.359295], [-2.736648, 5.60111, 18.024787], [2.747864, 3.08251, 18.019976], [-0.403759, 4.892697, 19.094029], [0.416877, 7.41623, 19.092665], [-2.730394, 4.17403, 20.274744], [-1.941495, 6.699089, 20.27681], [4.299556, 3.450921, 21.393844], [0.394626, 5.972039, 21.396873], [1.956372, 2.714446, 22.553135], [-1.944601, 5.236343, 22.554349], [-0.385359, 3.434843, 0.57823], [0.397214, 0.910729, 0.577268], [1.957529, 7.743934, 1.737529], [2.73668, 5.220134, 1.737195], [-0.389705, 1.976027, 2.855607], [0.401185, 4.499156, 2.855605], [1.938764, 6.301431, 4.036597], [-1.927328, 3.778167, 4.036839], [-0.39731, 0.546465, 5.10851], [0.409468, 3.069788, 5.108771], [-0.407833, 1.285282, 16.766535], [-4.258558, 3.808619, 16.766097], [-2.734213, 5.594172, 15.511531], [-1.939362, 3.07022, 15.515728], [-0.405099, -0.167006, 14.445558], [0.416658, 7.405775, 14.442244], [-2.72877, 4.162004, 13.256171], [-1.943443, 6.686678, 13.253769], [-0.38476, 8.494374, 12.146605], [0.397315, 0.924957, 12.144508], [-2.728018, 2.698359, 10.974202], [-1.944116, 5.221572, 10.974127], [-0.387798, 7.034051, 9.864493], [-4.283877, 4.509428, 9.866487], [-2.745008, 6.310313, 8.680534], [-1.926046, 3.786689, 8.681082], [-0.396106, 0.55291, 7.607945], [0.4084, 8.123256, 7.607342], [-2.744195, 4.863592, 6.359392], [-1.926691, 2.339322, 6.359396]]}, "relaxed_by_dft_angstrom": {"symbols": ["Ru", "Ru", "Ru", "Ru", "Ru", "Ru", "Ru", "Ru", "Ru", "Ru", "Ru", "Ru", "Ru", "Ru", "Ru", "Ru", "Ru", "Ru", "Ru", "Ru", "Ru", "Ru", "Ru", "Ru", "Ru", "Ru", "Ru", "Ru", "Ru", "Ru", "Ru", "Ru", "Ru", "Ru", "Ru", "Ru", "Ru", "Ru", "Ru", "Ru", "Ru", "Ru", "Ru", "Ru", "Ru", "Ru", "Ru", "Ru", "Ru", "Ru", "Ru", "Ru", "Ru", "Ru", "Ru", "Ru", "Ru", "Ru", "Ru", "Ru", "Ru", "Re", "Ru", "Ru", "Ru", "Ru", "Ru", "Ru", "Ru", "Ru", "Ru", "Ru", "Ru", "Ru", "Ru", "Ru", "Ru", "Ru", "Ru", "Ru"], "cell": [[4.682946, 5.046903, 0.0], [-4.682946, 5.046903, 0.0], [0.0, -1.429956, 23.09771]], "positions": [[1.942162, 5.60153, 18.017715], [-1.941905, 3.07872, 18.019928], [-0.401488, -0.160504, 19.087113], [0.415544, 2.363797, 19.097405], [1.954211, 4.173612, 20.27305], [-1.941957, 1.65151, 20.271567], [-0.385114, 3.448164, 21.394395], [0.397029, 0.927682, 21.394515], [-2.727849, 2.713241, 22.552214], [2.739059, 5.236855, 22.553044], [-0.386229, 8.479212, 0.57731], [0.397793, 5.957679, 0.574035], [1.957281, 2.695761, 1.737357], [-1.94544, 5.220276, 1.736257], [-0.388291, 7.023436, 2.855134], [-4.282726, 4.499677, 2.854523], [-2.744255, 6.300194, 4.035633], [2.75587, 3.777228, 4.036159], [-0.398727, 5.592739, 5.109484], [0.410044, 8.116702, 5.10919], [-0.404597, 6.328362, 16.766381], [0.415511, 3.810094, 16.766065], [1.944465, 5.595546, 15.518237], [2.744103, 3.080085, 15.517734], [-0.404654, 4.882623, 14.442968], [0.416332, 2.354802, 14.436452], [1.956064, 4.162784, 13.257488], [-1.943529, 1.640973, 13.258914], [-0.386723, 3.444208, 12.145587], [0.396596, 5.96511, 12.143689], [1.956717, 2.701321, 10.97717], [2.739605, 5.223053, 10.975554], [-0.38644, 1.987443, 9.866456], [0.398788, 4.511044, 9.870118], [1.937803, 6.310157, 8.682339], [2.75693, 3.786778, 8.681667], [-0.395986, 5.598502, 7.608204], [0.407831, 3.075016, 7.607079], [1.938876, 4.863361, 6.360264], [-1.927478, 7.386938, 6.359966], [-2.734355, 5.601618, 18.022548], [2.746147, 3.086052, 18.018007], [-0.404308, 4.891395, 19.091557], [0.417377, 7.414916, 19.09319], [-2.728853, 4.171815, 20.274152], [-1.945196, 6.697551, 20.273386], [4.29925, 3.449982, 21.394155], [0.395353, 5.969363, 21.396403], [1.956844, 2.714759, 22.551099], [-1.944919, 5.236081, 22.553187], [-0.384834, 3.434201, 0.577335], [0.397332, 0.910243, 0.579123], [1.956959, 7.743832, 1.736678], [2.737109, 5.219756, 1.737196], [-0.389392, 1.975609, 2.855008], [0.40024, 4.498395, 2.856155], [1.938034, 6.300316, 4.036197], [-1.926759, 3.776926, 4.036572], [-0.397966, 0.545765, 5.109185], [0.40992, 3.068933, 5.108986], [-0.405062, 1.291072, 16.765931], [-4.264157, 3.812452, 16.766075], [-2.732426, 5.596619, 15.512915], [-1.943877, 3.072986, 15.515985], [-0.402275, -0.169263, 14.447642], [0.418394, 7.405468, 14.44148], [-2.727234, 4.160841, 13.256599], [-1.946118, 6.686574, 13.256876], [-0.384735, 8.493288, 12.14564], [0.398161, 0.924131, 12.145369], [-2.728255, 2.699528, 10.976147], [-1.944822, 5.222137, 10.975292], [-0.387417, 7.03194, 9.866464], [-4.284189, 4.510297, 9.864625], [-2.745476, 6.309537, 8.681314], [-1.926516, 3.786741, 8.682649], [-0.396617, 0.551707, 7.607348], [0.407806, 8.121472, 7.60771], [-2.743711, 4.863412, 6.359976], [-1.927787, 2.339989, 6.359039]]}}, {"cell": "(11-22) twin boundary with one Re", "site": "in place of one Ru, 0.0 Å from site 4, with like sites only 2.63 Å apart, 12 neighbours at 2.63–2.73 Å and the next at 3.75", "energy_from_the_grain_eV": 0.004, "k_mesh": [5, 5, 2], "energy_eV": -476242.03324393474, "stress_GPa": [[1.5625, -0.0034, -0.0239], [-0.0034, 0.6605, 0.1358], [-0.0239, 0.1358, -0.3585]], "total_site_moment_bohr_magnetons": 0.0, "start_made_by": "relaxation in the learned potential PET-OMat", "start_angstrom": {"symbols": ["Ru", "Ru", "Ru", "Ru", "Ru", "Ru", "Ru", "Ru", "Ru", "Ru", "Ru", "Ru", "Ru", "Ru", "Ru", "Ru", "Ru", "Ru", "Ru", "Ru", "Ru", "Ru", "Ru", "Ru", "Ru", "Ru", "Ru", "Ru", "Ru", "Ru", "Ru", "Ru", "Ru", "Ru", "Ru", "Ru", "Ru", "Ru", "Ru", "Ru", "Ru", "Ru", "Ru", "Ru", "Ru", "Ru", "Ru", "Ru", "Ru", "Ru", "Ru", "Ru", "Ru", "Ru", "Ru", "Ru", "Ru", "Ru", "Ru", "Ru", "Ru", "Ru", "Ru", "Ru", "Ru", "Ru", "Ru", "Ru", "Ru", "Ru", "Ru", "Ru", "Ru", "Re", "Ru", "Ru", "Ru", "Ru", "Ru", "Ru"], "cell": [[4.682946, 5.046903, 0.0], [-4.682946, 5.046903, 0.0], [0.0, -1.429956, 23.09771]], "positions": [[1.942772, 5.600425, 18.019742], [-1.930748, 3.077798, 18.019752], [-0.402595, -0.1529, 19.092624], [0.414453, 2.369807, 19.091322], [1.951766, 4.172315, 20.272872], [-1.94058, 1.649111, 20.272857], [-0.384603, 3.452492, 21.391147], [0.395274, 0.929183, 21.391029], [-2.72774, 2.714892, 22.550789], [2.738302, 5.238365, 22.550765], [-0.386334, 8.483044, 0.574409], [0.39695, 5.959446, 0.574076], [1.956139, 2.698602, 1.734164], [-1.946908, 5.221917, 1.734184], [-0.391221, 7.024621, 2.850974], [-4.282979, 4.501531, 2.851456], [-2.745306, 6.303431, 4.033255], [2.753636, 3.779864, 4.033797], [-0.396752, 5.598123, 5.106823], [0.408425, 8.121532, 5.099884], [-0.402836, 6.328595, 16.769453], [0.415926, 3.804131, 16.766555], [1.947543, 5.59003, 15.519988], [2.751108, 3.067259, 15.520723], [-0.403136, 4.882782, 14.446492], [0.414861, 2.360063, 14.450352], [1.954054, 4.157042, 13.259695], [-1.943007, 1.63043, 13.262594], [-0.385202, 3.447523, 12.153321], [0.398161, 5.975171, 12.152621], [1.953077, 2.69893, 10.979715], [2.73512, 5.21493, 10.974851], [-0.390457, 1.989671, 9.871646], [0.402571, 4.507742, 9.868692], [1.936805, 6.308316, 8.68044], [2.75345, 3.791271, 8.684249], [-0.398241, 5.594008, 7.607357], [0.409375, 3.07, 7.607212], [1.938671, 4.865545, 6.359415], [-1.928772, 7.389956, 6.355308], [-2.739822, 5.600855, 18.020037], [2.752703, 3.077662, 18.019468], [-0.402636, 4.893933, 19.093013], [0.41441, 7.416511, 19.091144], [-2.731253, 4.172334, 20.273085], [-1.9405, 6.696093, 20.273029], [4.298122, 3.452394, 21.391103], [0.395421, 5.97605, 21.391168], [1.955228, 2.714739, 22.550845], [-1.944666, 5.238197, 22.55071], [-0.386463, 3.43632, 0.574456], [0.396695, 0.912758, 0.573882], [1.956665, 7.745364, 1.734591], [2.736413, 5.221862, 1.733715], [-0.390085, 1.978672, 2.852365], [0.399739, 4.501829, 2.852303], [1.937429, 6.30349, 4.031762], [-1.92718, 3.781154, 4.034718], [-0.399403, 0.547318, 5.100247], [0.40917, 3.072489, 5.106482], [-0.402591, 1.281833, 16.770612], [-4.267641, 3.804894, 16.769096], [-2.737558, 5.591989, 15.520079], [-1.932115, 3.068151, 15.52081], [-0.401619, -0.164835, 14.446658], [0.417084, 7.402111, 14.451849], [-2.72737, 4.154414, 13.263423], [-1.942551, 6.67584, 13.259818], [-0.386759, 8.495579, 12.152713], [0.403168, 0.922568, 12.153896], [-2.724795, 2.699455, 10.975982], [-1.94847, 5.222355, 10.98571], [-0.389596, 7.029772, 9.866373], [-4.284191, 4.508859, 9.862673], [-2.73989, 6.310548, 8.683891], [-1.931978, 3.784327, 8.674551], [-0.395681, 0.554643, 7.601937], [0.41316, 8.113613, 7.603663], [-2.746488, 4.866188, 6.357069], [-1.928238, 2.344828, 6.358037]]}, "relaxed_by_dft_angstrom": {"symbols": ["Ru", "Ru", "Ru", "Ru", "Ru", "Ru", "Ru", "Ru", "Ru", "Ru", "Ru", "Ru", "Ru", "Ru", "Ru", "Ru", "Ru", "Ru", "Ru", "Ru", "Ru", "Ru", "Ru", "Ru", "Ru", "Ru", "Ru", "Ru", "Ru", "Ru", "Ru", "Ru", "Ru", "Ru", "Ru", "Ru", "Ru", "Ru", "Ru", "Ru", "Ru", "Ru", "Ru", "Ru", "Ru", "Ru", "Ru", "Ru", "Ru", "Ru", "Ru", "Ru", "Ru", "Ru", "Ru", "Ru", "Ru", "Ru", "Ru", "Ru", "Ru", "Ru", "Ru", "Ru", "Ru", "Ru", "Ru", "Ru", "Ru", "Ru", "Ru", "Ru", "Ru", "Re", "Ru", "Ru", "Ru", "Ru", "Ru", "Ru"], "cell": [[4.682946, 5.046903, 0.0], [-4.682946, 5.046903, 0.0], [0.0, -1.429956, 23.09771]], "positions": [[1.942476, 5.602012, 18.019376], [-1.932389, 3.07863, 18.018713], [-0.403081, -0.152218, 19.092671], [0.41422, 2.371077, 19.092395], [1.951767, 4.172709, 20.272695], [-1.941805, 1.649382, 20.272863], [-0.384983, 3.45312, 21.390851], [0.395015, 0.929726, 21.390191], [-2.72864, 2.715486, 22.550315], [2.737548, 5.239256, 22.550855], [-0.386428, 8.483468, 0.57406], [0.396167, 5.959791, 0.574142], [1.955338, 2.69932, 1.734481], [-1.947065, 5.223165, 1.734591], [-0.390484, 7.025867, 2.850859], [-4.284432, 4.502076, 2.852484], [-2.745979, 6.302054, 4.034462], [2.752779, 3.779193, 4.035259], [-0.396395, 5.598109, 5.109227], [0.408705, 8.120552, 5.100086], [-0.402301, 6.329395, 16.770637], [0.415444, 3.805465, 16.765311], [1.949584, 5.58885, 15.520654], [2.752098, 3.067319, 15.51994], [-0.403676, 4.88423, 14.448814], [0.415884, 2.364692, 14.453461], [1.956559, 4.155563, 13.259802], [-1.945134, 1.631105, 13.261556], [-0.384924, 3.444475, 12.153045], [0.398261, 5.975436, 12.154672], [1.953794, 2.696643, 10.978134], [2.734953, 5.212038, 10.973899], [-0.391387, 1.986706, 9.873657], [0.406073, 4.506261, 9.868397], [1.936143, 6.307143, 8.681007], [2.755891, 3.792922, 8.684197], [-0.399522, 5.590939, 7.60768], [0.411023, 3.065036, 7.603721], [1.938456, 4.86434, 6.359548], [-1.929418, 7.390066, 6.356831], [-2.74037, 5.602753, 18.018695], [2.752111, 3.079149, 18.018897], [-0.403339, 4.894672, 19.092581], [0.413852, 7.417718, 19.091827], [-2.730779, 4.172995, 20.272827], [-1.941931, 6.696694, 20.272416], [4.297821, 3.453004, 21.390382], [0.395092, 5.97613, 21.390525], [1.954936, 2.715393, 22.550338], [-1.945425, 5.238618, 22.550714], [-0.386849, 3.436482, 0.5735], [0.396487, 0.912779, 0.573551], [1.955994, 7.746077, 1.734429], [2.736177, 5.221468, 1.733115], [-0.389926, 1.980312, 2.850718], [0.398572, 4.503057, 2.851626], [1.937595, 6.302832, 4.031089], [-1.925684, 3.779885, 4.033099], [-0.400816, 0.549618, 5.097696], [0.407169, 3.072297, 5.1046], [-0.402057, 1.282812, 16.771192], [-4.268048, 3.806115, 16.771001], [-2.737956, 5.593698, 15.519612], [-1.931855, 3.068481, 15.520759], [-0.401243, -0.164625, 14.447225], [0.419962, 7.403323, 14.452597], [-2.725212, 4.155238, 13.262876], [-1.942273, 6.675329, 13.256451], [-0.384385, 8.494339, 12.151852], [0.404199, 0.920905, 12.151466], [-2.724389, 2.700785, 10.975356], [-1.948044, 5.221481, 10.987489], [-0.389242, 7.028736, 9.866688], [-4.283129, 4.508662, 9.865363], [-2.741598, 6.306654, 8.686674], [-1.932866, 3.781705, 8.674273], [-0.396128, 0.55164, 7.600509], [0.415748, 8.113461, 7.604801], [-2.745276, 4.866744, 6.358718], [-1.930142, 2.345334, 6.360498]]}}, {"cell": "clean Σ7(0001) twist boundary", "k_mesh": [5, 5, 1], "energy_eV": -494812.4085025816, "stress_GPa": [[0.6578, 0.0154, 0.0758], [0.0154, 0.58, 0.4806], [0.0758, 0.4806, -0.583]], "total_site_moment_bohr_magnetons": 0.0, "start_made_by": "relaxation in the learned potential PET-OMat", "start_angstrom": {"symbols": ["Ru", "Ru", "Ru", "Ru", "Ru", "Ru", "Ru", "Ru", "Ru", "Ru", "Ru", "Ru", "Ru", "Ru", "Ru", "Ru", "Ru", "Ru", "Ru", "Ru", "Ru", "Ru", "Ru", "Ru", "Ru", "Ru", "Ru", "Ru", "Ru", "Ru", "Ru", "Ru", "Ru", "Ru", "Ru", "Ru", "Ru", "Ru", "Ru", "Ru", "Ru", "Ru", "Ru", "Ru", "Ru", "Ru", "Ru", "Ru", "Ru", "Ru", "Ru", "Ru", "Ru", "Ru", "Ru", "Ru", "Ru", "Ru", "Ru", "Ru", "Ru", "Ru", "Ru", "Ru", "Ru", "Ru", "Ru", "Ru", "Ru", "Ru", "Ru", "Ru", "Ru", "Ru", "Ru", "Ru", "Ru", "Ru", "Ru", "Ru", "Ru", "Ru", "Ru", "Ru"], "cell": [[6.75925, 2.341473, 0.0], [1.35185, 7.024419, 0.0], [0.225308, 2.809767, 25.827049]], "positions": [[0.902868, 3.211576, 22.634739], [6.273424, 4.771866, 20.570507], [2.272997, 5.568204, 22.641307], [0.995891, 4.755861, 20.528429], [3.634771, 7.895809, 22.659712], [2.262351, 7.191777, 20.583], [4.953037, 10.230827, 22.644286], [3.587868, 9.466134, 20.482817], [4.951775, 5.563034, 22.679891], [3.578474, 4.743721, 20.551294], [6.321469, 7.865378, 22.657082], [4.992962, 7.099325, 20.512741], [7.659033, 10.244788, 22.645814], [6.302421, 9.418321, 20.603267], [0.686711, 0.401295, 1.081702], [7.665914, 11.79725, 24.779835], [2.037118, 2.747386, 1.080806], [0.915997, 4.772589, 24.774962], [3.38613, 5.085299, 1.077103], [2.259016, 7.119687, 24.779676], [4.741876, 7.427949, 1.081066], [3.609691, 9.457248, 24.762253], [4.742724, 2.742212, 1.099537], [3.611227, 4.769961, 24.778631], [6.094287, 5.078427, 1.082655], [4.96678, 7.113478, 24.78574], [7.437415, 7.425723, 1.085965], [6.316775, 9.451075, 24.780367], [2.073836, 7.429092, 5.292091], [7.447708, 8.988986, 3.225661], [2.058842, 2.777042, 5.256673], [0.695641, 1.953935, 3.215358], [3.355308, 5.101786, 5.345286], [2.030174, 4.332796, 3.208727], [4.771797, 7.448068, 5.310386], [3.399852, 6.637977, 3.18046], [4.764372, 2.740607, 5.386003], [3.401707, 1.964692, 3.215275], [6.095573, 5.000514, 5.281654], [4.718445, 4.304192, 3.206577], [7.356886, 7.44464, 5.325313], [6.078654, 6.628881, 3.219114], [1.527866, 5.028132, 16.110754], [6.664718, 7.181141, 18.223745], [4.035603, 4.066397, 16.116173], [2.498455, 3.848061, 18.25843], [7.931295, 10.066205, 16.132493], [6.378504, 9.893301, 18.171444], [3.668701, 6.715937, 16.137154], [2.118374, 6.446765, 18.192878], [6.184978, 5.710265, 16.138042], [4.672639, 5.524188, 18.300774], [3.288831, 9.412189, 16.096887], [0.430285, 2.116533, 18.216664], [5.777623, 8.407314, 16.131516], [4.251338, 8.155354, 18.227038], [1.547048, 5.052375, 11.862162], [6.749485, 7.171768, 13.999498], [4.0543, 4.053639, 11.860983], [2.508498, 3.827598, 13.985798], [7.913766, 10.072383, 11.869683], [6.371462, 9.851587, 13.999765], [3.662779, 6.722991, 11.852136], [2.12053, 6.497933, 13.99763], [6.176185, 5.726581, 11.863688], [4.634583, 5.501326, 14.008517], [1.924368, 2.37216, 11.861516], [0.383234, 2.151433, 13.992624], [5.788143, 8.395804, 11.874574], [4.242523, 8.169536, 14.001038], [1.635983, 5.043784, 7.643166], [6.769664, 7.19568, 9.746989], [4.04586, 4.058929, 7.639888], [2.518893, 3.815795, 9.731402], [7.87046, 10.105978, 7.635613], [5.010824, 2.811502, 9.765272], [3.630803, 6.701983, 7.554616], [2.112703, 6.516207, 9.725546], [6.170389, 5.782035, 7.66414], [4.627182, 5.50647, 9.725727], [1.912656, 2.330351, 7.690208], [0.361871, 2.15711, 9.729363], [5.796156, 8.373907, 7.608014], [4.259148, 8.157594, 9.742872]]}, "relaxed_by_dft_angstrom": {"symbols": ["Ru", "Ru", "Ru", "Ru", "Ru", "Ru", "Ru", "Ru", "Ru", "Ru", "Ru", "Ru", "Ru", "Ru", "Ru", "Ru", "Ru", "Ru", "Ru", "Ru", "Ru", "Ru", "Ru", "Ru", "Ru", "Ru", "Ru", "Ru", "Ru", "Ru", "Ru", "Ru", "Ru", "Ru", "Ru", "Ru", "Ru", "Ru", "Ru", "Ru", "Ru", "Ru", "Ru", "Ru", "Ru", "Ru", "Ru", "Ru", "Ru", "Ru", "Ru", "Ru", "Ru", "Ru", "Ru", "Ru", "Ru", "Ru", "Ru", "Ru", "Ru", "Ru", "Ru", "Ru", "Ru", "Ru", "Ru", "Ru", "Ru", "Ru", "Ru", "Ru", "Ru", "Ru", "Ru", "Ru", "Ru", "Ru", "Ru", "Ru", "Ru", "Ru", "Ru", "Ru"], "cell": [[6.75925, 2.341473, 0.0], [1.35185, 7.024419, 0.0], [0.225308, 2.809767, 25.827049]], "positions": [[0.908792, 3.205476, 22.630252], [6.289533, 4.764894, 20.567296], [2.272858, 5.557547, 22.635755], [0.986373, 4.737231, 20.539075], [3.629604, 7.889319, 22.662644], [2.272736, 7.161603, 20.574546], [4.957556, 10.221301, 22.638516], [3.597254, 9.46409, 20.501941], [4.958827, 5.553173, 22.67764], [3.583399, 4.739599, 20.54551], [6.322589, 7.866634, 22.65319], [4.987436, 7.086538, 20.51908], [7.662405, 10.235023, 22.640287], [6.300674, 9.409823, 20.586335], [0.688528, 0.401273, 1.095444], [7.66629, 11.79822, 24.766783], [2.039298, 2.750667, 1.087625], [0.918363, 4.769259, 24.771678], [3.388663, 5.08893, 1.098839], [2.262864, 7.117142, 24.771539], [4.740085, 7.43395, 1.097937], [3.609862, 9.453592, 24.751876], [4.745325, 2.746498, 1.110454], [3.615456, 4.765013, 24.762643], [6.093595, 5.081548, 1.091955], [4.967098, 7.110065, 24.763826], [7.437149, 7.429977, 1.088748], [6.317033, 9.448626, 24.774463], [2.062757, 7.436791, 5.297872], [7.445714, 8.995305, 3.231039], [2.064392, 2.788939, 5.275507], [0.695929, 1.963811, 3.220875], [3.366294, 5.114991, 5.339251], [2.032436, 4.332841, 3.21257], [4.76922, 7.453279, 5.315918], [3.395908, 6.647746, 3.182224], [4.759841, 2.743291, 5.36512], [3.399234, 1.97564, 3.221279], [6.088373, 5.031912, 5.288662], [4.727035, 4.310366, 3.203161], [7.369325, 7.462649, 5.316503], [6.082201, 6.64078, 3.224191], [1.530126, 5.043136, 16.115482], [6.673588, 7.184978, 18.225622], [4.039669, 4.070057, 16.118487], [2.489797, 3.851593, 18.252466], [7.925754, 10.073951, 16.134712], [6.375124, 9.906801, 18.189666], [3.66809, 6.725406, 16.140739], [2.125283, 6.468551, 18.201953], [6.18271, 5.722132, 16.143165], [4.661313, 5.544233, 18.273199], [3.285354, 9.416169, 16.100107], [0.416734, 2.141605, 18.21412], [5.780229, 8.416187, 16.133762], [4.257736, 8.169572, 18.232619], [1.549224, 5.049625, 11.85374], [6.744457, 7.173854, 14.006943], [4.054473, 4.050647, 11.844917], [2.507241, 3.82872, 14.003605], [7.910844, 10.067573, 11.860994], [6.368734, 9.854477, 14.011397], [3.661501, 6.720672, 11.840802], [2.120823, 6.497823, 14.005657], [6.172593, 5.725614, 11.855891], [4.633011, 5.502563, 14.019895], [1.923936, 2.368489, 11.849815], [0.383732, 2.155296, 13.99988], [5.786143, 8.393932, 11.855855], [4.23963, 8.171379, 14.016644], [1.622238, 5.03875, 7.640122], [6.764555, 7.179211, 9.741753], [4.036976, 4.044691, 7.632622], [2.513121, 3.805672, 9.728886], [7.878681, 10.081303, 7.640669], [5.010843, 2.807336, 9.762901], [3.637635, 6.68282, 7.584277], [2.112224, 6.502581, 9.719521], [6.159208, 5.759993, 7.656279], [4.624528, 5.495915, 9.721134], [1.912095, 2.314523, 7.671173], [0.364678, 2.149043, 9.725783], [5.803502, 8.370088, 7.613211], [4.252063, 8.153317, 9.739669]]}}, {"cell": "Σ7(0001) twist boundary with one Re", "site": "in place of one Ru, 0.2 Å from site 16, with like sites only 2.69 Å apart, 12 neighbours at 2.60–2.71 Å and the next at 3.71", "energy_from_the_grain_eV": -0.05, "k_mesh": [5, 5, 1], "energy_eV": -499802.8759317026, "stress_GPa": [[0.3179, 0.0374, 0.2457], [0.0374, 0.2475, 0.3389], [0.2457, 0.3389, -0.9508]], "total_site_moment_bohr_magnetons": 0.0, "start_made_by": "relaxation in the learned potential PET-OMat", "start_angstrom": {"symbols": ["Ru", "Ru", "Ru", "Ru", "Ru", "Ru", "Ru", "Ru", "Ru", "Ru", "Ru", "Ru", "Ru", "Ru", "Ru", "Ru", "Ru", "Ru", "Ru", "Ru", "Ru", "Ru", "Ru", "Ru", "Ru", "Ru", "Ru", "Ru", "Ru", "Ru", "Ru", "Ru", "Ru", "Ru", "Ru", "Ru", "Ru", "Re", "Ru", "Ru", "Ru", "Ru", "Ru", "Ru", "Ru", "Ru", "Ru", "Ru", "Ru", "Ru", "Ru", "Ru", "Ru", "Ru", "Ru", "Ru", "Ru", "Ru", "Ru", "Ru", "Ru", "Ru", "Ru", "Ru", "Ru", "Ru", "Ru", "Ru", "Ru", "Ru", "Ru", "Ru", "Ru", "Ru", "Ru", "Ru", "Ru", "Ru", "Ru", "Ru", "Ru", "Ru", "Ru", "Ru"], "cell": [[6.75925, 2.341473, 0.0], [1.35185, 7.024419, 0.0], [0.225308, 2.809767, 25.827049]], "positions": [[0.792563, 3.301246, 22.63578], [6.205981, 4.860321, 20.556265], [2.153347, 5.658941, 22.65418], [0.836626, 4.850491, 20.586447], [3.495014, 7.982033, 22.645007], [2.120843, 7.276038, 20.554791], [4.823211, 10.33711, 22.651523], [3.474331, 9.518987, 20.488445], [4.831188, 5.635779, 22.679663], [3.462305, 4.867881, 20.523527], [6.196183, 7.972972, 22.640237], [4.872323, 7.163324, 20.55245], [7.529127, 10.336002, 22.641674], [6.143343, 9.522021, 20.589597], [0.559487, 0.498468, 1.093038], [7.542422, 11.896516, 24.762412], [1.90437, 2.848065, 1.092484], [0.786364, 4.868499, 24.773323], [3.260974, 5.192028, 1.094668], [2.134024, 7.218486, 24.765332], [4.612896, 7.531697, 1.107917], [3.483335, 9.549018, 24.749885], [4.619455, 2.844884, 1.106253], [3.487351, 4.865381, 24.779437], [5.96153, 5.182396, 1.092586], [4.839201, 7.210002, 24.756249], [7.311732, 7.529549, 1.089113], [6.187103, 9.547366, 24.771995], [1.950147, 7.531754, 5.293094], [7.324651, 9.082059, 3.236918], [1.880505, 2.903278, 5.30117], [0.553707, 2.064399, 3.227822], [3.264505, 5.199134, 5.361736], [1.913296, 4.432808, 3.196824], [4.648563, 7.563208, 5.353168], [3.266642, 6.744222, 3.196392], [4.639363, 2.796425, 5.335633], [3.253018, 2.084382, 3.253568], [5.925841, 5.166033, 5.280783], [4.59064, 4.405123, 3.194163], [7.263669, 7.552762, 5.337221], [5.961896, 6.7535, 3.233946], [1.661991, 4.952131, 16.140519], [6.809039, 7.069726, 18.205234], [4.186739, 3.96925, 16.135231], [2.643504, 3.762792, 18.224456], [8.070893, 9.976462, 16.132758], [6.527789, 9.792468, 18.193004], [3.799879, 6.638285, 16.147167], [2.290407, 6.341711, 18.24629], [6.310237, 5.614017, 16.133484], [4.754057, 5.443289, 18.28025], [3.400779, 9.317145, 16.103148], [0.526563, 2.047732, 18.257015], [5.914425, 8.317865, 16.136736], [4.382183, 8.120914, 18.217985], [1.682367, 4.950339, 11.858495], [6.879922, 7.075097, 14.013133], [4.185674, 3.956966, 11.85133], [2.641686, 3.732886, 14.018484], [8.042691, 9.969459, 11.865665], [6.503709, 9.75543, 14.017352], [3.792911, 6.621617, 11.854589], [2.254605, 6.397071, 14.014961], [6.30783, 5.625132, 11.86455], [4.762381, 5.405353, 14.027596], [2.059818, 2.272587, 11.858719], [0.515642, 2.057362, 14.002235], [5.921549, 8.298484, 11.868087], [4.373316, 8.077611, 14.021429], [1.724545, 4.935297, 7.616858], [6.890088, 7.083307, 9.761223], [4.158556, 3.996863, 7.620632], [2.640977, 3.709014, 9.7291], [8.004189, 9.967469, 7.687825], [5.128473, 2.714999, 9.767759], [3.760805, 6.573241, 7.650744], [2.241687, 6.391763, 9.724551], [6.336288, 5.641175, 7.676729], [4.766543, 5.403055, 9.727673], [2.069664, 2.205575, 7.666354], [0.517195, 2.049162, 9.732847], [5.935599, 8.298707, 7.608097], [4.390888, 8.057986, 9.765308]]}, "relaxed_by_dft_angstrom": {"symbols": ["Ru", "Ru", "Ru", "Ru", "Ru", "Ru", "Ru", "Ru", "Ru", "Ru", "Ru", "Ru", "Ru", "Ru", "Ru", "Ru", "Ru", "Ru", "Ru", "Ru", "Ru", "Ru", "Ru", "Ru", "Ru", "Ru", "Ru", "Ru", "Ru", "Ru", "Ru", "Ru", "Ru", "Ru", "Ru", "Ru", "Ru", "Re", "Ru", "Ru", "Ru", "Ru", "Ru", "Ru", "Ru", "Ru", "Ru", "Ru", "Ru", "Ru", "Ru", "Ru", "Ru", "Ru", "Ru", "Ru", "Ru", "Ru", "Ru", "Ru", "Ru", "Ru", "Ru", "Ru", "Ru", "Ru", "Ru", "Ru", "Ru", "Ru", "Ru", "Ru", "Ru", "Ru", "Ru", "Ru", "Ru", "Ru", "Ru", "Ru", "Ru", "Ru", "Ru", "Ru"], "cell": [[6.75925, 2.341473, 0.0], [1.35185, 7.024419, 0.0], [0.225308, 2.809767, 25.827049]], "positions": [[0.785629, 3.297407, 22.632383], [6.187181, 4.850645, 20.553483], [2.145596, 5.654911, 22.65345], [0.838068, 4.843098, 20.57041], [3.492494, 7.978851, 22.643691], [2.118791, 7.276959, 20.561172], [4.822425, 10.330586, 22.6558], [3.456084, 9.519346, 20.495696], [4.828749, 5.637196, 22.68406], [3.461178, 4.862827, 20.540657], [6.191563, 7.966253, 22.637939], [4.857822, 7.169723, 20.547206], [7.523024, 10.331536, 22.641994], [6.138838, 9.517948, 20.59], [0.562844, 0.494155, 1.094728], [7.5422, 11.889249, 24.761334], [1.906941, 2.843137, 1.096442], [0.788139, 4.861766, 24.772379], [3.261614, 5.185324, 1.09675], [2.13302, 7.215035, 24.762112], [4.615604, 7.525331, 1.105442], [3.480786, 9.544388, 24.749922], [4.61982, 2.839955, 1.10825], [3.485466, 4.860928, 24.778696], [5.96269, 5.176624, 1.087976], [4.835603, 7.206123, 24.760861], [7.313045, 7.523392, 1.094462], [6.188814, 9.544736, 24.769413], [1.952954, 7.526309, 5.291302], [7.325293, 9.077983, 3.233365], [1.892013, 2.882769, 5.29181], [0.561251, 2.05383, 3.226505], [3.25985, 5.186124, 5.35393], [1.912569, 4.423129, 3.197983], [4.657897, 7.553823, 5.339419], [3.272555, 6.737626, 3.196915], [4.63855, 2.799355, 5.346784], [3.263495, 2.072282, 3.241217], [5.9414, 5.152492, 5.28083], [4.591732, 4.400751, 3.197863], [7.260467, 7.547182, 5.339974], [5.963833, 6.746208, 3.233189], [1.665122, 4.952119, 16.139055], [6.818571, 7.079431, 18.210218], [4.189003, 3.973254, 16.139204], [2.646568, 3.76985, 18.238512], [8.072194, 9.980596, 16.136029], [6.53701, 9.802031, 18.197448], [3.804297, 6.64009, 16.14638], [2.294133, 6.349907, 18.227592], [6.31431, 5.619352, 16.135246], [4.760805, 5.434421, 18.281364], [3.409829, 9.320592, 16.104038], [0.54398, 2.046089, 18.250591], [5.918681, 8.322571, 16.135571], [4.383492, 8.111756, 18.220016], [1.679135, 4.95561, 11.86121], [6.881774, 7.0792, 14.016529], [4.182969, 3.963315, 11.855202], [2.643687, 3.737863, 14.018464], [8.040045, 9.976491, 11.867764], [6.507807, 9.76003, 14.016053], [3.792032, 6.628632, 11.854037], [2.256067, 6.403455, 14.013249], [6.30811, 5.63271, 11.862804], [4.763191, 5.410684, 14.026126], [2.060057, 2.277665, 11.859389], [0.514795, 2.062619, 14.008476], [5.920477, 8.30375, 11.869847], [4.373473, 8.084369, 14.021139], [1.73055, 4.946358, 7.627918], [6.887487, 7.091272, 9.759427], [4.151592, 3.997521, 7.635159], [2.639751, 3.717473, 9.73134], [8.004565, 9.979343, 7.676792], [5.129413, 2.719877, 9.763224], [3.755364, 6.581563, 7.625591], [2.23968, 6.403014, 9.725279], [6.327682, 5.650011, 7.672195], [4.762262, 5.411701, 9.731142], [2.061759, 2.225869, 7.67273], [0.509338, 2.057169, 9.737561], [5.92472, 8.298906, 7.611551], [4.387497, 8.065561, 9.763062]]}}, {"cell": "Σ7(0001) twist boundary with one Re", "site": "in place of one Ru, with the grains slid, 11 neighbours at 2.62–2.75 Å and the next at 3.13", "energy_from_the_grain_eV": 0.002, "k_mesh": [5, 5, 1], "energy_eV": -499802.8247523245, "stress_GPa": [[0.3817, 0.0221, 0.0834], [0.0221, 0.2749, 0.3412], [0.0834, 0.3412, -0.8379]], "total_site_moment_bohr_magnetons": 0.0, "start_made_by": "relaxation in the learned potential PET-OMat", "start_angstrom": {"symbols": ["Ru", "Ru", "Ru", "Ru", "Ru", "Ru", "Ru", "Ru", "Ru", "Ru", "Ru", "Ru", "Ru", "Ru", "Ru", "Ru", "Ru", "Ru", "Ru", "Ru", "Ru", "Ru", "Ru", "Ru", "Ru", "Ru", "Ru", "Ru", "Ru", "Ru", "Ru", "Ru", "Re", "Ru", "Ru", "Ru", "Ru", "Ru", "Ru", "Ru", "Ru", "Ru", "Ru", "Ru", "Ru", "Ru", "Ru", "Ru", "Ru", "Ru", "Ru", "Ru", "Ru", "Ru", "Ru", "Ru", "Ru", "Ru", "Ru", "Ru", "Ru", "Ru", "Ru", "Ru", "Ru", "Ru", "Ru", "Ru", "Ru", "Ru", "Ru", "Ru", "Ru", "Ru", "Ru", "Ru", "Ru", "Ru", "Ru", "Ru", "Ru", "Ru", "Ru", "Ru"], "cell": [[6.75925, 2.341473, 0.0], [1.35185, 7.024419, 0.0], [0.225308, 2.809767, 25.827049]], "positions": [[1.248569, 3.353089, 22.644052], [6.635244, 4.987811, 20.58101], [2.570797, 5.693983, 22.643133], [1.218122, 4.89537, 20.467828], [3.927919, 8.030338, 22.690245], [2.584314, 7.246375, 20.540621], [5.296022, 10.343515, 22.642748], [3.964546, 9.589462, 20.567982], [5.267788, 5.694255, 22.646996], [3.87702, 4.856455, 20.578972], [6.636028, 8.025036, 22.644215], [5.263933, 7.227818, 20.556709], [8.011504, 10.385857, 22.64357], [6.713354, 9.564171, 20.566677], [1.005295, 0.547195, 1.085426], [7.985467, 11.94655, 24.764573], [2.365281, 2.89121, 1.088877], [1.2334, 4.913131, 24.759134], [3.715629, 5.229729, 1.120816], [2.586213, 7.254886, 24.777911], [5.060836, 7.572271, 1.097021], [3.935301, 9.59422, 24.77073], [5.058434, 2.887595, 1.100559], [3.935565, 4.905523, 24.763078], [6.418643, 5.229706, 1.090901], [5.286374, 7.251974, 24.763699], [7.760981, 7.577572, 1.081446], [6.643482, 9.595163, 24.775031], [2.327896, 7.597741, 5.360828], [7.763143, 9.162867, 3.207088], [2.42689, 2.957204, 5.332896], [1.031351, 2.105933, 3.197727], [3.741509, 5.227436, 5.358101], [2.365819, 4.461012, 3.223197], [5.048085, 7.50911, 5.312225], [3.686601, 6.80002, 3.196434], [5.005801, 2.895783, 5.356684], [3.704948, 2.103194, 3.236338], [6.450674, 5.242607, 5.282465], [5.075673, 4.450687, 3.226431], [7.751647, 7.626343, 5.24723], [6.411509, 6.793952, 3.222195], [1.226003, 4.925266, 16.101699], [6.455693, 7.011328, 18.236344], [3.727732, 3.933195, 16.138794], [2.193897, 3.703843, 18.227691], [7.577668, 9.913822, 16.138176], [5.965963, 9.722243, 18.220496], [3.33795, 6.601714, 16.139454], [1.789351, 6.38416, 18.243504], [5.882859, 5.588567, 16.141134], [4.347646, 5.443155, 18.172256], [2.971306, 9.265948, 16.139708], [0.088618, 1.961163, 18.198797], [5.472276, 8.250439, 16.139071], [3.935315, 8.046438, 18.332593], [1.226776, 4.904067, 11.863135], [6.431743, 7.03026, 14.006662], [3.73289, 3.90546, 11.868846], [2.188623, 3.682824, 14.019892], [7.599503, 9.922512, 11.865791], [6.044417, 9.709897, 14.020373], [3.35038, 6.585975, 11.851239], [1.805671, 6.361288, 14.007666], [5.852301, 5.582447, 11.867968], [4.316536, 5.363096, 14.019365], [1.60411, 2.22631, 11.85496], [0.066827, 2.009003, 14.01184], [5.470013, 8.254326, 11.855968], [3.924022, 8.034504, 14.035207], [1.230823, 4.88026, 7.697543], [6.429929, 7.021983, 9.733237], [3.715371, 3.853278, 7.601272], [2.195947, 3.651201, 9.756442], [7.660975, 9.894031, 7.651837], [4.707861, 2.694569, 9.778651], [3.356601, 6.605401, 7.630083], [1.814915, 6.346891, 9.735212], [5.797999, 5.601438, 7.666044], [4.292944, 5.333352, 9.753249], [1.549319, 2.164785, 7.589146], [0.050972, 2.008883, 9.731876], [5.51783, 8.289633, 7.674684], [3.926217, 8.038395, 9.730237]]}, "relaxed_by_dft_angstrom": {"symbols": ["Ru", "Ru", "Ru", "Ru", "Ru", "Ru", "Ru", "Ru", "Ru", "Ru", "Ru", "Ru", "Ru", "Ru", "Ru", "Ru", "Ru", "Ru", "Ru", "Ru", "Ru", "Ru", "Ru", "Ru", "Ru", "Ru", "Ru", "Ru", "Ru", "Ru", "Ru", "Ru", "Re", "Ru", "Ru", "Ru", "Ru", "Ru", "Ru", "Ru", "Ru", "Ru", "Ru", "Ru", "Ru", "Ru", "Ru", "Ru", "Ru", "Ru", "Ru", "Ru", "Ru", "Ru", "Ru", "Ru", "Ru", "Ru", "Ru", "Ru", "Ru", "Ru", "Ru", "Ru", "Ru", "Ru", "Ru", "Ru", "Ru", "Ru", "Ru", "Ru", "Ru", "Ru", "Ru", "Ru", "Ru", "Ru", "Ru", "Ru", "Ru", "Ru", "Ru", "Ru"], "cell": [[6.75925, 2.341473, 0.0], [1.35185, 7.024419, 0.0], [0.225308, 2.809767, 25.827049]], "positions": [[1.23875, 3.360659, 22.646296], [6.62754, 4.987232, 20.572761], [2.575172, 5.701332, 22.645462], [1.231862, 4.912985, 20.489961], [3.936508, 8.038933, 22.688871], [2.580933, 7.268977, 20.549528], [5.293388, 10.360838, 22.641694], [3.952156, 9.590349, 20.541849], [5.267985, 5.703297, 22.645404], [3.879323, 4.872852, 20.580334], [6.640624, 8.031497, 22.640112], [5.27382, 7.245606, 20.54881], [8.004892, 10.395215, 22.642828], [6.712233, 9.570489, 20.571278], [1.00221, 0.553744, 1.092972], [7.987506, 11.951776, 24.768613], [2.364692, 2.897874, 1.095359], [1.230974, 4.91954, 24.753054], [3.715036, 5.236375, 1.114097], [2.585774, 7.25906, 24.770314], [5.060604, 7.576223, 1.087012], [3.934395, 9.602466, 24.761051], [5.053914, 2.890788, 1.093517], [3.932823, 4.916103, 24.772465], [6.420063, 5.234311, 1.091308], [5.287653, 7.262689, 24.767911], [7.763054, 7.584887, 1.083526], [6.64423, 9.600653, 24.777548], [2.353232, 7.603456, 5.351348], [7.764174, 9.162836, 3.206764], [2.422538, 2.952987, 5.319236], [1.024665, 2.110367, 3.191316], [3.730099, 5.224971, 5.361311], [2.361737, 4.474248, 3.225278], [5.050844, 7.536306, 5.307072], [3.695964, 6.802272, 3.1967], [5.011583, 2.926843, 5.35569], [3.707783, 2.112188, 3.237468], [6.442363, 5.229798, 5.282242], [5.066724, 4.45868, 3.23237], [7.75134, 7.62426, 5.276374], [6.413476, 6.798156, 3.222869], [1.221396, 4.907121, 16.101317], [6.4458, 7.010605, 18.236836], [3.725979, 3.922539, 16.136142], [2.200449, 3.701492, 18.236845], [7.583352, 9.909001, 16.140064], [5.970126, 9.705943, 18.213719], [3.34231, 6.58922, 16.13911], [1.783143, 6.360696, 18.236073], [5.878785, 5.573116, 16.144148], [4.348691, 5.419579, 18.211182], [2.970277, 9.258609, 16.141255], [0.102378, 1.947184, 18.211963], [5.469411, 8.243962, 16.14393], [3.927468, 8.032786, 18.292929], [1.224051, 4.897739, 11.860368], [6.435325, 7.025174, 14.009984], [3.731697, 3.899909, 11.868294], [2.185372, 3.677629, 14.018244], [7.601677, 9.916812, 11.865399], [6.042435, 9.700994, 14.018543], [3.351574, 6.580298, 11.850264], [1.805254, 6.354476, 14.018048], [5.851555, 5.573529, 11.871054], [4.317261, 5.356804, 14.018986], [1.602446, 2.220145, 11.85728], [0.067257, 1.998825, 14.009979], [5.468121, 8.250903, 11.863341], [3.925223, 8.025898, 14.029351], [1.244054, 4.86587, 7.6806], [6.435741, 7.022951, 9.735801], [3.727849, 3.85858, 7.611349], [2.194993, 3.656743, 9.75987], [7.647596, 9.909108, 7.641033], [4.703803, 2.682105, 9.773226], [3.335059, 6.605918, 7.610539], [1.811726, 6.341732, 9.735776], [5.82003, 5.589379, 7.668904], [4.300213, 5.334684, 9.755608], [1.562536, 2.162392, 7.616696], [0.050613, 2.00017, 9.729531], [5.49387, 8.26893, 7.668064], [3.929866, 8.027837, 9.730321]]}}, {"cell": "Σ7(0001) twist boundary with one Re", "site": "in place of one Ru, with the grains slid, 11 neighbours at 2.62–2.75 Å and the next at 3.13", "energy_from_the_grain_eV": 0.009, "k_mesh": [5, 5, 1], "energy_eV": -499802.81699283526, "stress_GPa": [[0.3697, 0.029, 0.0627], [0.029, 0.3067, 0.1898], [0.0627, 0.1898, -0.8878]], "total_site_moment_bohr_magnetons": 0.0, "start_made_by": "relaxation in the learned potential PET-OMat", "start_angstrom": {"symbols": ["Ru", "Ru", "Ru", "Ru", "Ru", "Ru", "Ru", "Ru", "Ru", "Ru", "Ru", "Ru", "Ru", "Ru", "Ru", "Ru", "Ru", "Ru", "Ru", "Ru", "Ru", "Ru", "Ru", "Ru", "Ru", "Ru", "Ru", "Ru", "Ru", "Ru", "Ru", "Ru", "Ru", "Ru", "Ru", "Ru", "Ru", "Ru", "Ru", "Ru", "Ru", "Ru", "Ru", "Ru", "Ru", "Ru", "Ru", "Ru", "Ru", "Ru", "Ru", "Ru", "Ru", "Re", "Ru", "Ru", "Ru", "Ru", "Ru", "Ru", "Ru", "Ru", "Ru", "Ru", "Ru", "Ru", "Ru", "Ru", "Ru", "Ru", "Ru", "Ru", "Ru", "Ru", "Ru", "Ru", "Ru", "Ru", "Ru", "Ru", "Ru", "Ru", "Ru", "Ru"], "cell": [[6.75925, 2.341473, 0.0], [1.35185, 7.024419, 0.0], [0.225308, 2.809767, 25.827049]], "positions": [[0.67044, 2.95926, 22.666898], [6.057845, 4.523987, 20.51869], [2.036667, 5.31385, 22.645911], [0.717719, 4.483325, 20.596237], [3.370373, 7.673563, 22.658031], [2.009362, 6.872758, 20.604284], [4.743813, 10.006274, 22.641206], [3.425752, 9.234948, 20.535532], [4.753446, 5.327117, 22.691705], [3.415665, 4.581526, 20.578181], [6.092426, 7.653095, 22.645263], [4.707245, 6.930112, 20.567345], [7.414582, 10.008309, 22.666308], [6.033889, 9.153873, 20.504388], [0.458923, 0.167906, 1.111993], [7.437024, 11.567834, 24.784522], [1.801685, 2.516139, 1.095134], [0.683212, 4.538054, 24.784743], [3.153902, 4.863381, 1.110368], [2.026051, 6.884897, 24.782584], [4.510165, 7.206473, 1.106112], [3.382667, 9.227663, 24.767304], [4.509485, 2.5215, 1.103971], [3.384371, 4.541586, 24.774296], [5.86042, 4.858627, 1.091242], [4.729357, 6.889425, 24.761684], [7.208141, 7.203957, 1.107784], [6.082542, 9.220214, 24.772214], [1.821607, 7.120398, 5.338874], [7.20641, 8.768134, 3.238102], [1.769781, 2.526773, 5.280901], [0.430492, 1.725122, 3.221364], [3.130901, 4.885382, 5.309027], [1.796379, 4.086316, 3.226116], [4.577795, 7.247191, 5.29484], [3.173193, 6.424784, 3.227046], [4.483518, 2.547968, 5.276013], [3.155874, 1.758591, 3.228102], [5.852709, 4.849566, 5.358136], [4.516482, 4.097267, 3.183891], [7.213107, 7.238125, 5.380699], [5.873404, 6.409957, 3.217638], [1.774013, 5.288069, 16.135201], [6.97846, 7.440966, 18.192985], [4.280293, 4.276104, 16.145173], [2.670797, 4.036429, 18.214752], [8.158003, 10.313675, 16.134441], [6.651733, 10.157873, 18.244883], [3.928646, 6.96548, 16.118701], [2.407316, 6.730686, 18.176864], [6.407075, 5.964878, 16.14905], [4.870677, 5.693332, 18.264747], [3.517502, 9.613513, 16.111245], [0.593232, 2.423964, 18.275716], [6.016405, 8.657377, 16.108344], [4.513369, 8.397558, 18.27389], [1.782259, 5.278192, 11.867674], [6.986036, 7.404852, 14.006835], [4.292785, 4.27395, 11.83687], [2.742451, 4.055867, 14.013919], [8.14628, 10.3029, 11.858573], [6.605084, 10.086066, 14.007307], [3.897194, 6.949696, 11.852091], [2.362256, 6.727827, 14.002296], [6.406347, 5.949258, 11.857895], [4.864682, 5.721528, 14.015346], [2.167083, 2.601597, 11.852784], [0.617848, 2.389965, 14.014641], [6.024093, 8.624226, 11.848826], [4.480389, 8.401873, 13.999318], [1.78487, 5.295373, 7.608571], [7.0013, 7.384675, 9.762503], [4.320369, 4.247177, 7.552856], [2.745756, 4.067578, 9.743215], [8.120731, 10.36199, 7.651566], [5.247411, 3.035714, 9.726557], [3.860052, 6.901965, 7.696788], [2.328768, 6.719696, 9.744163], [6.396607, 5.921304, 7.634811], [4.861655, 5.711178, 9.723519], [2.210261, 2.601725, 7.676225], [0.62492, 2.392246, 9.731718], [6.025479, 8.566524, 7.645551], [4.481789, 8.381216, 9.728931]]}, "relaxed_by_dft_angstrom": {"symbols": ["Ru", "Ru", "Ru", "Ru", "Ru", "Ru", "Ru", "Ru", "Ru", "Ru", "Ru", "Ru", "Ru", "Ru", "Ru", "Ru", "Ru", "Ru", "Ru", "Ru", "Ru", "Ru", "Ru", "Ru", "Ru", "Ru", "Ru", "Ru", "Ru", "Ru", "Ru", "Ru", "Ru", "Ru", "Ru", "Ru", "Ru", "Ru", "Ru", "Ru", "Ru", "Ru", "Ru", "Ru", "Ru", "Ru", "Ru", "Ru", "Ru", "Ru", "Ru", "Ru", "Ru", "Re", "Ru", "Ru", "Ru", "Ru", "Ru", "Ru", "Ru", "Ru", "Ru", "Ru", "Ru", "Ru", "Ru", "Ru", "Ru", "Ru", "Ru", "Ru", "Ru", "Ru", "Ru", "Ru", "Ru", "Ru", "Ru", "Ru", "Ru", "Ru", "Ru", "Ru"], "cell": [[6.75925, 2.341473, 0.0], [1.35185, 7.024419, 0.0], [0.225308, 2.809767, 25.827049]], "positions": [[0.658676, 2.970407, 22.669617], [6.037597, 4.530835, 20.525926], [2.021089, 5.323531, 22.645807], [0.693, 4.508632, 20.578828], [3.360711, 7.67306, 22.648686], [1.981813, 6.898636, 20.59637], [4.726608, 10.010733, 22.640061], [3.403338, 9.219579, 20.527293], [4.730859, 5.329102, 22.686045], [3.395342, 4.559998, 20.582337], [6.071985, 7.651002, 22.647195], [4.707242, 6.933574, 20.549835], [7.408618, 10.011055, 22.673301], [6.020735, 9.174119, 20.531682], [0.445338, 0.167507, 1.106849], [7.425566, 11.564997, 24.775183], [1.786768, 2.514205, 1.091027], [0.668309, 4.538784, 24.779731], [3.140436, 4.858275, 1.103919], [2.011566, 6.887511, 24.780062], [4.500283, 7.201283, 1.099855], [3.371245, 9.229348, 24.768949], [4.497662, 2.518909, 1.107347], [3.373771, 4.54422, 24.785399], [5.846638, 4.85973, 1.098606], [4.71695, 6.889496, 24.76706], [7.198332, 7.201899, 1.114872], [6.070895, 9.21881, 24.768635], [1.807918, 7.127526, 5.324067], [7.197251, 8.763434, 3.233405], [1.742399, 2.524642, 5.284329], [0.423016, 1.723379, 3.218373], [3.116553, 4.881573, 5.325148], [1.783223, 4.083295, 3.230754], [4.552423, 7.229783, 5.289808], [3.15939, 6.416237, 3.226137], [4.483411, 2.539515, 5.307256], [3.142051, 1.7493, 3.230075], [5.840219, 4.833965, 5.339469], [4.49367, 4.087746, 3.188129], [7.197389, 7.226038, 5.367208], [5.855409, 6.407213, 3.21413], [1.788739, 5.282542, 16.132471], [6.98892, 7.426687, 18.19621], [4.296075, 4.276664, 16.148099], [2.703251, 4.043823, 18.223284], [8.177376, 10.30396, 16.139889], [6.662526, 10.147129, 18.234927], [3.938616, 6.958899, 16.120857], [2.415004, 6.728112, 18.189008], [6.423226, 5.957704, 16.144702], [4.917776, 5.680547, 18.271798], [3.5355, 9.615443, 16.116299], [0.612436, 2.402209, 18.264484], [6.02944, 8.645705, 16.106662], [4.517005, 8.402195, 18.264688], [1.78975, 5.27783, 11.861108], [7.002879, 7.405606, 14.009747], [4.305379, 4.276182, 11.845993], [2.755559, 4.054267, 14.011058], [8.158603, 10.304473, 11.859853], [6.617037, 10.086563, 14.008214], [3.90623, 6.949638, 11.854109], [2.377985, 6.728314, 14.002471], [6.418806, 5.950428, 11.850454], [4.87495, 5.7185, 14.013526], [2.179669, 2.606452, 11.85451], [0.630329, 2.38802, 14.018646], [6.039309, 8.623435, 11.854364], [4.492333, 8.3989, 13.997181], [1.799493, 5.299371, 7.617754], [7.012747, 7.398446, 9.765281], [4.339001, 4.270166, 7.589749], [2.759571, 4.067648, 9.741163], [8.121525, 10.363973, 7.647019], [5.257886, 3.038608, 9.728422], [3.876731, 6.912378, 7.661074], [2.34754, 6.730747, 9.741938], [6.42357, 5.934717, 7.640032], [4.874737, 5.71772, 9.724069], [2.227475, 2.612677, 7.673644], [0.637563, 2.394449, 9.732067], [6.035398, 8.580653, 7.641447], [4.497459, 8.386633, 9.734983]]}}], "run_times": ["r²SCAN lattice constants in the DFT code (2 atoms): 54 s on 16 vCPUs (Intel Xeon).", "r²SCAN equation of state in the DFT code (2 atoms): 19 s on 16 vCPUs (AMD EPYC).", "vibrations with the learned potential PET-OMat (96 atoms): 56 s on 16 vCPUs (AMD EPYC).", "search for sites, and vibrations, with the learned potential PET-OMat, 4 runs (80 to 96 atoms): 50 to 186 s each on 16 vCPUs (AMD EPYC, Intel Xeon).", "r²SCAN relaxation, 14 runs (80 to 96 atoms): 39 to 987 s each on 16 vCPUs (AMD EPYC, Intel Xeon).", "search for the boundary's structure with the learned potential PET-OMat, 3 runs (80 to 88 atoms): 65 to 67 s each on 16 vCPUs (AMD EPYC)."]}